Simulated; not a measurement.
{"material": "Zn in Ni at 700 K", "family": "solutes at the grain boundaries of a chip's metals", "design": {"metal": "Ni", "solute": "Zn", "kelvin": 700}, "subject": "A solute's segregation to high-angle grain boundaries of a metal", "method": "The DFT code: r²SCAN with PAW at 420 eV and Gaussian smearing of 0.2 eV, extrapolated to none, with spin where the host is Ni, and a starting spin on solutes that may keep one. One solute lies in a cube of 108 atoms, or at one of three high-angle boundaries in a periodic bicrystal of 88 to 100. The learned potential PET-OMat (or PET-MAD, for O and F in Ni) picks up to four sites at each, and DFT relaxes them. The boundaries' widths, the harmonic vibrations and the thermal expansion come from such a potential. White and Coghlan's isotherm combines the sites. Each energy is corrected, from DFT's stress, for the strain that the cell would release if the grain could swell or the boundary widen. The boundary's stiffness is the potential's.", "check_against_measurements": {"summary": "Fourteen pairs, eleven in Cu or Ni and one each in Al, Pt and Nb, were compared with tracer diffusion, Auger spectra, microanalysis and boundary energies (among them Divinski and co-workers' on Ag, Bi, Ge and Ni in Cu), whose methods can differ by 0.3 eV, and by 0.9 for Fe in Cu. The change between two solutes, which was tested only in Cu and Ni, was 0.28 eV off, against 0.46 for predicting no change (in Cu alone, 0.27 against 0.34), with 17 of 18 large changes in the right direction, and our values were on average 0.2 eV too strong, and up to 0.5, or 0.7 for Co in Nb, a metal that isn't offered because one of our boundaries in it is unsound. The measured values were about 0.6 of ours, so the error grows with the strength, and none stronger than −1.1 eV was checked outside Fe. In Fe, which isn't offered, ten pairs did worse than predicting no change (0.55 against 0.35). Six more pairs, whose measurements are probably only bounds, came out 0.2 to 0.7 eV stronger than those, and nothing checks a solute in Ag, the deepest site or the added volume. The clean boundaries' energies, which the reports print, failed a check against hot metals (0.92 J/m² in Cu, against 0.63).", "properties": {"free energy of segregation to the boundaries": {"bar": "missed, with an error in a change of 0.28 eV on the fourteen pairs that we picked after seeing the measurements and before calculating, which is just at the bar and beats the 0.46 of predicting no change, and of 0.47 eV, with 12 of 18 large changes in the right direction, under the rules as first written, where predicting no change gives 0.39", "least_change_taken_as_resolved": "0.55 eV"}}, "failed": {"a clean boundary's energy": "an error in a change of 0.60 in the logarithm, against a bar of 0.30 and 0.50 for predicting no change"}}, "limits": "Three ordered boundaries stand for a polycrystal's. The sites fill independently, so solutes neither attract nor repel one another, beyond their own images 7 to 10 Å away. Whether the solute would dissolve or precipitate isn't tested. A site is set aside if the boundary rebuilds around it and stays so without the solute. In the small cell one grain can slide about 1 Å towards a solute. Such sites are kept, and their number is rough. A solute with no preference comes out near −0.05 eV, since the sites that are counted can make several monolayers. A solute with spin starts from one state in each cell, and no lower one is sought. In test cells of non-magnetic metals, of which only Cu's had a grain boundary, other starts lowered none by more than 0.13 eV, except Co in Au (0.7 eV).", "values": [{"property": "volume that one dissolved atom adds", "value": 1.908, "unit": "Å³"}, {"property": "free energy of segregation to the boundaries", "value": -0.209, "unit": "eV"}, {"property": "segregation energy at the deepest site that was calculated", "value": -0.26, "unit": "eV"}], "free_energy_of_segregation_eV_by_kelvin": {"400": -0.202, "500": -0.203, "600": -0.206, "700": -0.209, "800": -0.214, "900": -0.22}, "report": "Ni is fcc here, with a = 3.478 Å and a bulk modulus of 220 GPa, and is ferromagnetic, with 0.80 µB an atom.\nIn the grain, Zn (in place of one Ni, 12 neighbours at 2.48 Å and the next at 3.48) changes the volume by +1.91 Å³, or +18% of one Ni atom's. The learned potential PET-OMat relaxed that cell, and r²SCAN's forces on it were too small to ask for a further step.\nThe energy to move one Zn from the grain to each site, without vibrations, so that a negative one attracts it. The learned potential PET-OMat picked and first relaxed these sites, and r²SCAN in the DFT code relaxed them further wherever its forces asked for that. A site's number names a place in that clean boundary, and is the same for every solute in this metal. Its count can take in other sites that are nearly alike.\n  Σ5(210) tilt, clean 1.42 J/m² at 0 K:\n    -0.26 eV, counted as 7.4 sites/nm² (in place of one Ni, 0.0 Å from site 3, 12 neighbours at 2.56–2.63 Å and the next at 3.47)\n    -0.16 eV, counted as 14.8 sites/nm² (in place of one Ni, 0.1 Å from site 2, 11 neighbours at 2.42–2.63 Å and the next at 3.17)\n    -0.09 eV, counted as 14.8 sites/nm² (in place of one Ni, 0.0 Å from site 1, with like sites only 2.18 Å apart, 10 neighbours at 2.23–2.61 Å and the next at 3.36)\n  Σ9(221) tilt, clean 1.30 J/m² at 0 K:\n    -0.09 eV, counted as 11.0 sites/nm² (in place of one Ni, 0.1 Å from site 2, with like sites only 2.46 Å apart, 11 neighbours at 2.33–2.87 Å and the next at 3.34)\n    -0.08 eV, counted as 11.0 sites/nm² (in place of one Ni, 0.1 Å from site 3, with like sites only 2.46 Å apart, 11 neighbours at 2.44–2.57 Å and the next at 2.93)\n    -0.04 eV, counted as 11.0 sites/nm² (in place of one Ni, 0.1 Å from site 4, with like sites only 2.46 Å apart, 11 neighbours at 2.43–2.55 Å and the next at 3.37)\n  Σ5(100) twist, clean 1.24 J/m² at 0 K:\n    -0.26 eV, counted as 6.6 sites/nm² (in place of one Ni, 0.0 Å from site 2, 12 neighbours at 2.55–2.58 Å and the next at 3.43)\n    -0.18 eV, counted as 26.4 sites/nm² (in place of one Ni, 0.1 Å from site 1, with like sites only 2.27 Å apart, 10 neighbours at 2.31–2.59 Å and the next at 3.02)\n    -0.03 eV, counted as 26.4 sites/nm² (in place of one Ni, 0.0 Å from site 3, with like sites only 2.43 Å apart, 12 neighbours at 2.43–2.58 Å and the next at 3.41)\n    Sites set aside, since the metal stayed rebuilt in the potential once the solute was gone: 1.\nTo the three boundaries together, at 700 K and a quarter of a monolayer, the free energy of segregation is -0.21 eV. It would be -0.21 without the vibrations and thermal expansion, which are the learned potential's, on the structures that it relaxed.", "cells": [{"cell": "clean grain", "dft_version": "0.2.0", "k_mesh": [6, 6, 6], "energy_eV": -631290.782181443, "stress_GPa": [[-0.0694, 0.0, 0.0], [0.0, -0.0694, -0.0], [0.0, -0.0, -0.0694]], "total_site_moment_bohr_magnetons": 86.29, "start_made_by": "the ideal lattice", "start_angstrom": {"symbols": ["Ni", "Ni", "Ni", "Ni", "Ni", "Ni", "Ni", "Ni", "Ni", "Ni", "Ni", "Ni", "Ni", "Ni", "Ni", "Ni", "Ni", "Ni", "Ni", "Ni", "Ni", "Ni", "Ni", "Ni", "Ni", "Ni", "Ni", "Ni", "Ni", "Ni", "Ni", "Ni", "Ni", "Ni", "Ni", "Ni", "Ni", "Ni", "Ni", "Ni", "Ni", "Ni", "Ni", "Ni", "Ni", "Ni", "Ni", "Ni", "Ni", "Ni", "Ni", "Ni", "Ni", "Ni", "Ni", "Ni", "Ni", "Ni", "Ni", "Ni", "Ni", "Ni", "Ni", "Ni", "Ni", "Ni", "Ni", "Ni", "Ni", "Ni", "Ni", "Ni", "Ni", "Ni", "Ni", "Ni", "Ni", "Ni", "Ni", "Ni", "Ni", "Ni", "Ni", "Ni", "Ni", "Ni", "Ni", "Ni", "Ni", "Ni", "Ni", "Ni", "Ni", "Ni", "Ni", "Ni", "Ni", "Ni", "Ni", "Ni", "Ni", "Ni", "Ni", "Ni", "Ni", "Ni", "Ni", "Ni"], "cell": [[10.4352, 0.0, 0.0], [0.0, 10.4352, 0.0], [0.0, 0.0, 10.4352]], "positions": [[0.0, 0.0, 0.0], [0.0, 1.7392, 1.7392], [1.7392, 0.0, 1.7392], [1.7392, 1.7392, 0.0], [0.0, 0.0, 3.4784], [0.0, 1.7392, 5.2176], [1.7392, 0.0, 5.2176], [1.7392, 1.7392, 3.4784], [0.0, 0.0, 6.9568], [0.0, 1.7392, 8.696], [1.7392, 0.0, 8.696], [1.7392, 1.7392, 6.9568], [0.0, 3.4784, 0.0], [0.0, 5.2176, 1.7392], [1.7392, 3.4784, 1.7392], [1.7392, 5.2176, 0.0], [0.0, 3.4784, 3.4784], [0.0, 5.2176, 5.2176], [1.7392, 3.4784, 5.2176], [1.7392, 5.2176, 3.4784], [0.0, 3.4784, 6.9568], [0.0, 5.2176, 8.696], [1.7392, 3.4784, 8.696], [1.7392, 5.2176, 6.9568], [0.0, 6.9568, 0.0], [0.0, 8.696, 1.7392], [1.7392, 6.9568, 1.7392], [1.7392, 8.696, 0.0], [0.0, 6.9568, 3.4784], [0.0, 8.696, 5.2176], [1.7392, 6.9568, 5.2176], [1.7392, 8.696, 3.4784], [0.0, 6.9568, 6.9568], [0.0, 8.696, 8.696], [1.7392, 6.9568, 8.696], [1.7392, 8.696, 6.9568], [3.4784, 0.0, 0.0], [3.4784, 1.7392, 1.7392], [5.2176, 0.0, 1.7392], [5.2176, 1.7392, 0.0], [3.4784, 0.0, 3.4784], [3.4784, 1.7392, 5.2176], [5.2176, 0.0, 5.2176], [5.2176, 1.7392, 3.4784], [3.4784, 0.0, 6.9568], [3.4784, 1.7392, 8.696], [5.2176, 0.0, 8.696], [5.2176, 1.7392, 6.9568], [3.4784, 3.4784, 0.0], [3.4784, 5.2176, 1.7392], [5.2176, 3.4784, 1.7392], [5.2176, 5.2176, 0.0], [3.4784, 3.4784, 3.4784], [3.4784, 5.2176, 5.2176], [5.2176, 3.4784, 5.2176], [5.2176, 5.2176, 3.4784], [3.4784, 3.4784, 6.9568], [3.4784, 5.2176, 8.696], [5.2176, 3.4784, 8.696], [5.2176, 5.2176, 6.9568], [3.4784, 6.9568, 0.0], [3.4784, 8.696, 1.7392], [5.2176, 6.9568, 1.7392], [5.2176, 8.696, 0.0], [3.4784, 6.9568, 3.4784], [3.4784, 8.696, 5.2176], [5.2176, 6.9568, 5.2176], [5.2176, 8.696, 3.4784], [3.4784, 6.9568, 6.9568], [3.4784, 8.696, 8.696], [5.2176, 6.9568, 8.696], [5.2176, 8.696, 6.9568], [6.9568, 0.0, 0.0], [6.9568, 1.7392, 1.7392], [8.696, 0.0, 1.7392], [8.696, 1.7392, 0.0], [6.9568, 0.0, 3.4784], [6.9568, 1.7392, 5.2176], [8.696, 0.0, 5.2176], [8.696, 1.7392, 3.4784], [6.9568, 0.0, 6.9568], [6.9568, 1.7392, 8.696], [8.696, 0.0, 8.696], [8.696, 1.7392, 6.9568], [6.9568, 3.4784, 0.0], [6.9568, 5.2176, 1.7392], [8.696, 3.4784, 1.7392], [8.696, 5.2176, 0.0], [6.9568, 3.4784, 3.4784], [6.9568, 5.2176, 5.2176], [8.696, 3.4784, 5.2176], [8.696, 5.2176, 3.4784], [6.9568, 3.4784, 6.9568], [6.9568, 5.2176, 8.696], [8.696, 3.4784, 8.696], [8.696, 5.2176, 6.9568], [6.9568, 6.9568, 0.0], [6.9568, 8.696, 1.7392], [8.696, 6.9568, 1.7392], [8.696, 8.696, 0.0], [6.9568, 6.9568, 3.4784], [6.9568, 8.696, 5.2176], [8.696, 6.9568, 5.2176], [8.696, 8.696, 3.4784], [6.9568, 6.9568, 6.9568], [6.9568, 8.696, 8.696], [8.696, 6.9568, 8.696], [8.696, 8.696, 6.9568]]}, "relaxed_by_dft_angstrom": {"symbols": ["Ni", "Ni", "Ni", "Ni", "Ni", "Ni", "Ni", "Ni", "Ni", "Ni", "Ni", "Ni", "Ni", "Ni", "Ni", "Ni", "Ni", "Ni", "Ni", "Ni", "Ni", "Ni", "Ni", "Ni", "Ni", "Ni", "Ni", "Ni", "Ni", "Ni", "Ni", "Ni", "Ni", "Ni", "Ni", "Ni", "Ni", "Ni", "Ni", "Ni", "Ni", "Ni", "Ni", "Ni", "Ni", "Ni", "Ni", "Ni", "Ni", "Ni", "Ni", "Ni", "Ni", "Ni", "Ni", "Ni", "Ni", "Ni", "Ni", "Ni", "Ni", "Ni", "Ni", "Ni", "Ni", "Ni", "Ni", "Ni", "Ni", "Ni", "Ni", "Ni", "Ni", "Ni", "Ni", "Ni", "Ni", "Ni", "Ni", "Ni", "Ni", "Ni", "Ni", "Ni", "Ni", "Ni", "Ni", "Ni", "Ni", "Ni", "Ni", "Ni", "Ni", "Ni", "Ni", "Ni", "Ni", "Ni", "Ni", "Ni", "Ni", "Ni", "Ni", "Ni", "Ni", "Ni", "Ni", "Ni"], "cell": [[10.4352, 0.0, 0.0], [0.0, 10.4352, 0.0], [0.0, 0.0, 10.4352]], "positions": [[-0.0, -0.0, -0.0], [-0.0, 1.7392, 1.7392], [1.7392, -0.0, 1.7392], [1.7392, 1.7392, -0.0], [-0.0, -0.0, 3.4784], [-0.0, 1.7392, 5.2176], [1.7392, -0.0, 5.2176], [1.7392, 1.7392, 3.4784], [-0.0, -0.0, 6.9568], [-0.0, 1.7392, 8.696], [1.7392, -0.0, 8.696], [1.7392, 1.7392, 6.9568], [-0.0, 3.4784, -0.0], [-0.0, 5.2176, 1.7392], [1.7392, 3.4784, 1.7392], [1.7392, 5.2176, -0.0], [-0.0, 3.4784, 3.4784], [-0.0, 5.2176, 5.2176], [1.7392, 3.4784, 5.2176], [1.7392, 5.2176, 3.4784], [-0.0, 3.4784, 6.9568], [-0.0, 5.2176, 8.696], [1.7392, 3.4784, 8.696], [1.7392, 5.2176, 6.9568], [-0.0, 6.9568, -0.0], [-0.0, 8.696, 1.7392], [1.7392, 6.9568, 1.7392], [1.7392, 8.696, -0.0], [-0.0, 6.9568, 3.4784], [-0.0, 8.696, 5.2176], [1.7392, 6.9568, 5.2176], [1.7392, 8.696, 3.4784], [-0.0, 6.9568, 6.9568], [-0.0, 8.696, 8.696], [1.7392, 6.9568, 8.696], [1.7392, 8.696, 6.9568], [3.4784, -0.0, -0.0], [3.4784, 1.7392, 1.7392], [5.2176, -0.0, 1.7392], [5.2176, 1.7392, -0.0], [3.4784, -0.0, 3.4784], [3.4784, 1.7392, 5.2176], [5.2176, -0.0, 5.2176], [5.2176, 1.7392, 3.4784], [3.4784, -0.0, 6.9568], [3.4784, 1.7392, 8.696], [5.2176, -0.0, 8.696], [5.2176, 1.7392, 6.9568], [3.4784, 3.4784, -0.0], [3.4784, 5.2176, 1.7392], [5.2176, 3.4784, 1.7392], [5.2176, 5.2176, -0.0], [3.4784, 3.4784, 3.4784], [3.4784, 5.2176, 5.2176], [5.2176, 3.4784, 5.2176], [5.2176, 5.2176, 3.4784], [3.4784, 3.4784, 6.9568], [3.4784, 5.2176, 8.696], [5.2176, 3.4784, 8.696], [5.2176, 5.2176, 6.9568], [3.4784, 6.9568, -0.0], [3.4784, 8.696, 1.7392], [5.2176, 6.9568, 1.7392], [5.2176, 8.696, -0.0], [3.4784, 6.9568, 3.4784], [3.4784, 8.696, 5.2176], [5.2176, 6.9568, 5.2176], [5.2176, 8.696, 3.4784], [3.4784, 6.9568, 6.9568], [3.4784, 8.696, 8.696], [5.2176, 6.9568, 8.696], [5.2176, 8.696, 6.9568], [6.9568, -0.0, -0.0], [6.9568, 1.7392, 1.7392], [8.696, -0.0, 1.7392], [8.696, 1.7392, -0.0], [6.9568, -0.0, 3.4784], [6.9568, 1.7392, 5.2176], [8.696, -0.0, 5.2176], [8.696, 1.7392, 3.4784], [6.9568, -0.0, 6.9568], [6.9568, 1.7392, 8.696], [8.696, -0.0, 8.696], [8.696, 1.7392, 6.9568], [6.9568, 3.4784, -0.0], [6.9568, 5.2176, 1.7392], [8.696, 3.4784, 1.7392], [8.696, 5.2176, -0.0], [6.9568, 3.4784, 3.4784], [6.9568, 5.2176, 5.2176], [8.696, 3.4784, 5.2176], [8.696, 5.2176, 3.4784], [6.9568, 3.4784, 6.9568], [6.9568, 5.2176, 8.696], [8.696, 3.4784, 8.696], [8.696, 5.2176, 6.9568], [6.9568, 6.9568, -0.0], [6.9568, 8.696, 1.7392], [8.696, 6.9568, 1.7392], [8.696, 8.696, -0.0], [6.9568, 6.9568, 3.4784], [6.9568, 8.696, 5.2176], [8.696, 6.9568, 5.2176], [8.696, 8.696, 3.4784], [6.9568, 6.9568, 6.9568], [6.9568, 8.696, 8.696], [8.696, 6.9568, 8.696], [8.696, 8.696, 6.9568]]}}, {"cell": "grain with one Zn", "site": "in place of one Ni, 12 neighbours at 2.48 Å and the next at 3.48", "energy_from_the_grain_eV": 0.0, "dft_version": "0.2.0", "k_mesh": [6, 6, 6], "energy_eV": -628771.5280639344, "stress_GPa": [[-0.4392, 0.0, -0.0], [0.0, -0.4392, -0.0], [-0.0, -0.0, -0.4392]], "total_site_moment_bohr_magnetons": 84.43, "start_made_by": "relaxation in the learned potential PET-OMat", "start_angstrom": {"symbols": ["Zn", "Ni", "Ni", "Ni", "Ni", "Ni", "Ni", "Ni", "Ni", "Ni", "Ni", "Ni", "Ni", "Ni", "Ni", "Ni", "Ni", "Ni", "Ni", "Ni", "Ni", "Ni", "Ni", "Ni", "Ni", "Ni", "Ni", "Ni", "Ni", "Ni", "Ni", "Ni", "Ni", "Ni", "Ni", "Ni", "Ni", "Ni", "Ni", "Ni", "Ni", "Ni", "Ni", "Ni", "Ni", "Ni", "Ni", "Ni", "Ni", "Ni", "Ni", "Ni", "Ni", "Ni", "Ni", "Ni", "Ni", "Ni", "Ni", "Ni", "Ni", "Ni", "Ni", "Ni", "Ni", "Ni", "Ni", "Ni", "Ni", "Ni", "Ni", "Ni", "Ni", "Ni", "Ni", "Ni", "Ni", "Ni", "Ni", "Ni", "Ni", "Ni", "Ni", "Ni", "Ni", "Ni", "Ni", "Ni", "Ni", "Ni", "Ni", "Ni", "Ni", "Ni", "Ni", "Ni", "Ni", "Ni", "Ni", "Ni", "Ni", "Ni", "Ni", "Ni", "Ni", "Ni", "Ni", "Ni"], "cell": [[10.4352, 0.0, 0.0], [0.0, 10.4352, 0.0], [0.0, 0.0, 10.4352]], "positions": [[0.001142, 0.002503, 0.005775], [0.001142, 1.758018, 1.76129], [1.756657, 0.002503, 1.76129], [1.756657, 1.758018, 0.005775], [0.001142, 0.002503, 3.481415], [0.001142, 1.742214, 5.223375], [1.740853, 0.002503, 5.223375], [1.742208, 1.74357, 3.486829], [0.001142, 0.002503, 6.965335], [0.001142, 1.758018, 8.68546], [1.756657, 0.002503, 8.68546], [1.742208, 1.74357, 6.959921], [0.001142, 3.478143, 0.005775], [0.001142, 5.220103, 1.745486], [1.742208, 3.483558, 1.746842], [1.740853, 5.220103, 0.005775], [0.001142, 3.489168, 3.49244], [0.001142, 5.220103, 5.223375], [1.743146, 3.481998, 5.223375], [1.743146, 5.220103, 3.48527], [0.001142, 3.489168, 6.95431], [0.001142, 5.220103, 8.701264], [1.742208, 3.483558, 8.699909], [1.743146, 5.220103, 6.96148], [0.001142, 6.962063, 0.005775], [0.001142, 8.682188, 1.76129], [1.742208, 6.956649, 1.746842], [1.756657, 8.682188, 0.005775], [0.001142, 6.951039, 3.49244], [0.001142, 8.697992, 5.223375], [1.743146, 6.958208, 5.223375], [1.742208, 8.696637, 3.486829], [0.001142, 6.951039, 6.95431], [0.001142, 8.682188, 8.68546], [1.742208, 6.956649, 8.699909], [1.742208, 8.696637, 6.959921], [3.476782, 0.002503, 0.005775], [3.482196, 1.74357, 1.746842], [5.218742, 0.002503, 1.745486], [5.218742, 1.742214, 0.005775], [3.487806, 0.002503, 3.49244], [3.480636, 1.744508, 5.223375], [5.218742, 0.002503, 5.223375], [5.218742, 1.744508, 3.48527], [3.487806, 0.002503, 6.95431], [3.482196, 1.74357, 8.699909], [5.218742, 0.002503, 8.701264], [5.218742, 1.744508, 6.96148], [3.487806, 3.489168, 0.005775], [3.480636, 5.220103, 1.74778], [5.218742, 3.481998, 1.74778], [5.218742, 5.220103, 0.005775], [3.479783, 3.481145, 3.484416], [3.480925, 5.220103, 5.223375], [5.218742, 3.482287, 5.223375], [5.218742, 5.220103, 3.485559], [3.479783, 3.481145, 6.962334], [3.480636, 5.220103, 8.698971], [5.218742, 3.481998, 8.698971], [5.218742, 5.220103, 6.961191], [3.487806, 6.951039, 0.005775], [3.482196, 8.696637, 1.746842], [5.218742, 6.958208, 1.74778], [5.218742, 8.697992, 0.005775], [3.479783, 6.959062, 3.484416], [3.480636, 8.695699, 5.223375], [5.218742, 6.957919, 5.223375], [5.218742, 8.695699, 3.48527], [3.479783, 6.959062, 6.962334], [3.482196, 8.696637, 8.699909], [5.218742, 6.958208, 8.698971], [5.218742, 8.695699, 6.96148], [6.960701, 0.002503, 0.005775], [6.955287, 1.74357, 1.746842], [8.680827, 0.002503, 1.76129], [8.680827, 1.758018, 0.005775], [6.949677, 0.002503, 3.49244], [6.956847, 1.744508, 5.223375], [8.69663, 0.002503, 5.223375], [8.695275, 1.74357, 3.486829], [6.949677, 0.002503, 6.95431], [6.955287, 1.74357, 8.699909], [8.680827, 0.002503, 8.68546], [8.695275, 1.74357, 6.959921], [6.949677, 3.489168, 0.005775], [6.956847, 5.220103, 1.74778], [8.695275, 3.483558, 1.746842], [8.69663, 5.220103, 0.005775], [6.9577, 3.481145, 3.484416], [6.956558, 5.220103, 5.223375], [8.694337, 3.481998, 5.223375], [8.694337, 5.220103, 3.48527], [6.9577, 3.481145, 6.962334], [6.956847, 5.220103, 8.698971], [8.695275, 3.483558, 8.699909], [8.694337, 5.220103, 6.96148], [6.949677, 6.951039, 0.005775], [6.955287, 8.696637, 1.746842], [8.695275, 6.956649, 1.746842], [8.680827, 8.682188, 0.005775], [6.9577, 6.959062, 3.484416], [6.956847, 8.695699, 5.223375], [8.694337, 6.958208, 5.223375], [8.695275, 8.696637, 3.486829], [6.9577, 6.959062, 6.962334], [6.955287, 8.696637, 8.699909], [8.695275, 6.956649, 8.699909], [8.695275, 8.696637, 6.959921]]}, "relaxed_by_dft_angstrom": {"symbols": ["Zn", "Ni", "Ni", "Ni", "Ni", "Ni", "Ni", "Ni", "Ni", "Ni", "Ni", "Ni", "Ni", "Ni", "Ni", "Ni", "Ni", "Ni", "Ni", "Ni", "Ni", "Ni", "Ni", "Ni", "Ni", "Ni", "Ni", "Ni", "Ni", "Ni", "Ni", "Ni", "Ni", "Ni", "Ni", "Ni", "Ni", "Ni", "Ni", "Ni", "Ni", "Ni", "Ni", "Ni", "Ni", "Ni", "Ni", "Ni", "Ni", "Ni", "Ni", "Ni", "Ni", "Ni", "Ni", "Ni", "Ni", "Ni", "Ni", "Ni", "Ni", "Ni", "Ni", "Ni", "Ni", "Ni", "Ni", "Ni", "Ni", "Ni", "Ni", "Ni", "Ni", "Ni", "Ni", "Ni", "Ni", "Ni", "Ni", "Ni", "Ni", "Ni", "Ni", "Ni", "Ni", "Ni", "Ni", "Ni", "Ni", "Ni", "Ni", "Ni", "Ni", "Ni", "Ni", "Ni", "Ni", "Ni", "Ni", "Ni", "Ni", "Ni", "Ni", "Ni", "Ni", "Ni", "Ni", "Ni"], "cell": [[10.4352, 0.0, 0.0], [0.0, 10.4352, 0.0], [0.0, 0.0, 10.4352]], "positions": [[0.001142, 0.002503, 0.005775], [0.001142, 1.758018, 1.76129], [1.756657, 0.002503, 1.76129], [1.756657, 1.758018, 0.005775], [0.001142, 0.002503, 3.481415], [0.001142, 1.742214, 5.223375], [1.740853, 0.002503, 5.223375], [1.742208, 1.74357, 3.486829], [0.001142, 0.002503, 6.965335], [0.001142, 1.758018, 8.68546], [1.756657, 0.002503, 8.68546], [1.742208, 1.74357, 6.959921], [0.001142, 3.478143, 0.005775], [0.001142, 5.220103, 1.745486], [1.742208, 3.483558, 1.746842], [1.740853, 5.220103, 0.005775], [0.001142, 3.489168, 3.49244], [0.001142, 5.220103, 5.223375], [1.743146, 3.481998, 5.223375], [1.743146, 5.220103, 3.48527], [0.001142, 3.489168, 6.95431], [0.001142, 5.220103, 8.701264], [1.742208, 3.483558, 8.699909], [1.743146, 5.220103, 6.96148], [0.001142, 6.962063, 0.005775], [0.001142, 8.682188, 1.76129], [1.742208, 6.956649, 1.746842], [1.756657, 8.682188, 0.005775], [0.001142, 6.951039, 3.49244], [0.001142, 8.697992, 5.223375], [1.743146, 6.958208, 5.223375], [1.742208, 8.696637, 3.486829], [0.001142, 6.951039, 6.95431], [0.001142, 8.682188, 8.68546], [1.742208, 6.956649, 8.699909], [1.742208, 8.696637, 6.959921], [3.476782, 0.002503, 0.005775], [3.482196, 1.74357, 1.746842], [5.218742, 0.002503, 1.745486], [5.218742, 1.742214, 0.005775], [3.487806, 0.002503, 3.49244], [3.480637, 1.744508, 5.223375], [5.218742, 0.002503, 5.223375], [5.218742, 1.744508, 3.48527], [3.487806, 0.002503, 6.95431], [3.482196, 1.74357, 8.699909], [5.218742, 0.002503, 8.701264], [5.218742, 1.744508, 6.96148], [3.487806, 3.489168, 0.005775], [3.480637, 5.220103, 1.74778], [5.218742, 3.481998, 1.74778], [5.218742, 5.220103, 0.005775], [3.479783, 3.481145, 3.484416], [3.480926, 5.220103, 5.223375], [5.218742, 3.482287, 5.223375], [5.218742, 5.220103, 3.485559], [3.479783, 3.481145, 6.962334], [3.480637, 5.220103, 8.698971], [5.218742, 3.481998, 8.698971], [5.218742, 5.220103, 6.961191], [3.487806, 6.951039, 0.005775], [3.482196, 8.696637, 1.746842], [5.218742, 6.958208, 1.74778], [5.218742, 8.697992, 0.005775], [3.479783, 6.959062, 3.484416], [3.480637, 8.695699, 5.223375], [5.218742, 6.957919, 5.223375], [5.218742, 8.695699, 3.48527], [3.479783, 6.959062, 6.962334], [3.482196, 8.696637, 8.699909], [5.218742, 6.958208, 8.698971], [5.218742, 8.695699, 6.96148], [6.960702, 0.002503, 0.005775], [6.955287, 1.74357, 1.746842], [8.680827, 0.002503, 1.76129], [8.680827, 1.758018, 0.005775], [6.949677, 0.002503, 3.49244], [6.956847, 1.744508, 5.223375], [8.696631, 0.002503, 5.223375], [8.695275, 1.74357, 3.486829], [6.949677, 0.002503, 6.95431], [6.955287, 1.74357, 8.699909], [8.680827, 0.002503, 8.68546], [8.695275, 1.74357, 6.959921], [6.949677, 3.489168, 0.005775], [6.956847, 5.220103, 1.74778], [8.695275, 3.483558, 1.746842], [8.696631, 5.220103, 0.005775], [6.9577, 3.481145, 3.484416], [6.956558, 5.220103, 5.223375], [8.694337, 3.481998, 5.223375], [8.694337, 5.220103, 3.48527], [6.9577, 3.481145, 6.962334], [6.956847, 5.220103, 8.698971], [8.695275, 3.483558, 8.699909], [8.694337, 5.220103, 6.96148], [6.949677, 6.951039, 0.005775], [6.955287, 8.696637, 1.746842], [8.695275, 6.956649, 1.746842], [8.680827, 8.682188, 0.005775], [6.9577, 6.959062, 3.484416], [6.956847, 8.695699, 5.223375], [8.694337, 6.958208, 5.223375], [8.695275, 8.696637, 3.486829], [6.9577, 6.959062, 6.962334], [6.955287, 8.696637, 8.699909], [8.695275, 6.956649, 8.699909], [8.695275, 8.696637, 6.959921]]}}, {"cell": "clean Σ5(210) tilt boundary", "dft_version": "0.2.0", "k_mesh": [5, 4, 2], "energy_eV": -514375.4687607335, "stress_GPa": [[2.1371, 0.0001, -0.1348], [0.0001, 3.2277, -0.0637], [-0.1348, -0.0637, -0.5934]], "total_site_moment_bohr_magnetons": 72.12, "start_made_by": "relaxation in the learned potential PET-OMat", "start_angstrom": {"symbols": ["Ni", "Ni", "Ni", "Ni", "Ni", "Ni", "Ni", "Ni", "Ni", "Ni", "Ni", "Ni", "Ni", "Ni", "Ni", "Ni", "Ni", "Ni", "Ni", "Ni", "Ni", "Ni", "Ni", "Ni", "Ni", "Ni", "Ni", "Ni", "Ni", "Ni", "Ni", "Ni", "Ni", "Ni", "Ni", "Ni", "Ni", "Ni", "Ni", "Ni", "Ni", "Ni", "Ni", "Ni", "Ni", "Ni", "Ni", "Ni", "Ni", "Ni", "Ni", "Ni", "Ni", "Ni", "Ni", "Ni", "Ni", "Ni", "Ni", "Ni", "Ni", "Ni", "Ni", "Ni", "Ni", "Ni", "Ni", "Ni", "Ni", "Ni", "Ni", "Ni", "Ni", "Ni", "Ni", "Ni", "Ni", "Ni", "Ni", "Ni", "Ni", "Ni", "Ni", "Ni", "Ni", "Ni", "Ni", "Ni"], "cell": [[6.9568, 0.0, 0.0], [0.0, 7.777939, -0.0], [-0.028987, 1.490772, 17.769768]], "positions": [[1.725689, 1.976491, 14.00694], [3.465594, 3.524766, 14.529342], [1.725414, 5.067471, 15.390601], [1.724205, 2.766764, 16.230009], [3.46329, 4.294978, 16.908952], [6.940482, 1.99427, 17.748361], [1.750888, 2.046204, 0.839851], [3.490792, 3.594479, 1.362253], [3.485547, 1.214253, 2.464736], [1.741833, 2.018969, 4.109696], [1.741341, 7.460923, 3.548519], [6.948535, 8.245686, 12.904457], [1.735941, 1.999016, 11.820674], [3.474649, 3.552001, 11.259497], [3.475516, 1.204352, 10.425096], [1.737266, 2.798121, 9.601908], [1.737673, 8.230225, 8.861344], [3.477462, 2.002513, 8.084547], [1.73902, 3.568457, 7.284646], [1.739609, 1.229714, 6.507849], [3.479215, 2.772849, 5.767285], [3.480165, 0.477648, 4.944097], [3.464889, 5.86546, 14.00694], [5.204794, 7.413736, 14.529342], [3.464614, 8.956441, 15.390601], [3.463405, 6.655733, 16.230009], [5.20249, 8.183947, 16.908952], [1.722882, 5.88324, 17.748361], [3.490088, 5.935173, 0.839851], [5.229992, 7.483448, 1.362253], [5.224747, 5.103223, 2.464736], [3.481033, 5.907939, 4.109696], [3.480541, 3.571954, 3.548519], [1.730935, 4.356716, 12.904457], [3.475141, 5.887986, 11.820674], [5.213849, 7.44097, 11.259497], [5.214716, 5.093322, 10.425096], [3.476466, 6.68709, 9.601908], [3.476873, 4.341256, 8.861344], [5.216662, 5.891482, 8.084547], [3.47822, 7.457426, 7.284646], [3.478809, 5.118683, 6.507849], [5.218415, 6.661819, 5.767285], [5.219365, 4.366617, 4.944097], [5.204089, 1.976491, 14.00694], [6.943994, 3.524766, 14.529342], [5.203814, 5.067471, 15.390601], [5.202605, 2.766764, 16.230009], [6.94169, 4.294978, 16.908952], [3.462082, 1.99427, 17.748361], [5.229288, 2.046204, 0.839851], [6.969192, 3.594479, 1.362253], [6.963947, 1.214253, 2.464736], [5.220233, 2.018969, 4.109696], [5.219741, 7.460923, 3.548519], [3.470135, 8.245686, 12.904457], [5.214341, 1.999016, 11.820674], [6.953049, 3.552001, 11.259497], [6.953916, 1.204352, 10.425096], [5.215666, 2.798121, 9.601908], [5.216073, 8.230225, 8.861344], [6.955862, 2.002513, 8.084547], [5.21742, 3.568457, 7.284646], [5.218009, 1.229714, 6.507849], [6.957615, 2.772849, 5.767285], [6.958565, 0.477648, 4.944097], [6.943289, 5.86546, 14.00694], [1.726394, 7.413736, 14.529342], [6.943014, 8.956441, 15.390601], [6.941805, 6.655733, 16.230009], [1.72409, 8.183947, 16.908952], [5.201282, 5.88324, 17.748361], [6.968488, 5.935173, 0.839851], [1.751592, 7.483448, 1.362253], [1.746347, 5.103223, 2.464736], [6.959433, 5.907939, 4.109696], [6.958941, 3.571954, 3.548519], [5.209335, 4.356716, 12.904457], [6.953541, 5.887986, 11.820674], [1.735449, 7.44097, 11.259497], [1.736316, 5.093322, 10.425096], [6.954866, 6.68709, 9.601908], [6.955273, 4.341256, 8.861344], [1.738262, 5.891482, 8.084547], [6.95662, 7.457426, 7.284646], [6.957209, 5.118683, 6.507849], [1.740015, 6.661819, 5.767285], [1.740965, 4.366617, 4.944097]]}, "relaxed_by_dft_angstrom": {"symbols": ["Ni", "Ni", "Ni", "Ni", "Ni", "Ni", "Ni", "Ni", "Ni", "Ni", "Ni", "Ni", "Ni", "Ni", "Ni", "Ni", "Ni", "Ni", "Ni", "Ni", "Ni", "Ni", "Ni", "Ni", "Ni", "Ni", "Ni", "Ni", "Ni", "Ni", "Ni", "Ni", "Ni", "Ni", "Ni", "Ni", "Ni", "Ni", "Ni", "Ni", "Ni", "Ni", "Ni", "Ni", "Ni", "Ni", "Ni", "Ni", "Ni", "Ni", "Ni", "Ni", "Ni", "Ni", "Ni", "Ni", "Ni", "Ni", "Ni", "Ni", "Ni", "Ni", "Ni", "Ni", "Ni", "Ni", "Ni", "Ni", "Ni", "Ni", "Ni", "Ni", "Ni", "Ni", "Ni", "Ni", "Ni", "Ni", "Ni", "Ni", "Ni", "Ni", "Ni", "Ni", "Ni", "Ni", "Ni", "Ni"], "cell": [[6.9568, 0.0, 0.0], [0.0, 7.777939, 0.0], [-0.028987, 1.490772, 17.769768]], "positions": [[1.725985, 1.972552, 14.000252], [3.465675, 3.532944, 14.53777], [1.725301, 5.07047, 15.395501], [1.724402, 2.764962, 16.223142], [3.463093, 4.296779, 16.915819], [6.940594, 1.991271, 17.74346], [1.750807, 2.038026, 0.831423], [3.490496, 3.598417, 1.368941], [3.485881, 1.221099, 2.466996], [1.742325, 2.009432, 4.12137], [1.741879, 7.462393, 3.549347], [6.948201, 8.238841, 12.902197], [1.735403, 1.997546, 11.819846], [3.474157, 3.561537, 11.247823], [3.475233, 1.210341, 10.416541], [1.736974, 2.797215, 9.600503], [1.737571, 8.229402, 8.856808], [3.477402, 2.004237, 8.085435], [1.739079, 3.566733, 7.283758], [1.739711, 1.230537, 6.512385], [3.479508, 2.773755, 5.76869], [3.480449, 0.471659, 4.952652], [3.465185, 5.861522, 14.000252], [5.204875, 7.421913, 14.53777], [3.464501, 8.95944, 15.395501], [3.463602, 6.653932, 16.223142], [5.202293, 8.185749, 16.915819], [1.722994, 5.880241, 17.74346], [3.490007, 5.926995, 0.831423], [5.229696, 7.487387, 1.368941], [5.225081, 5.110068, 2.466996], [3.481525, 5.898402, 4.12137], [3.481079, 3.573424, 3.549347], [1.730601, 4.349871, 12.902197], [3.474603, 5.886515, 11.819846], [5.213357, 7.450507, 11.247823], [5.214433, 5.09931, 10.416541], [3.476174, 6.686184, 9.600503], [3.476771, 4.340433, 8.856808], [5.216602, 5.893207, 8.085435], [3.478279, 7.455702, 7.283758], [3.478911, 5.119506, 6.512385], [5.218708, 6.662724, 5.76869], [5.219649, 4.360629, 4.952652], [5.204385, 1.972552, 14.000252], [6.944075, 3.532944, 14.53777], [5.203701, 5.07047, 15.395501], [5.202802, 2.764962, 16.223142], [6.941493, 4.296779, 16.915819], [3.462194, 1.991271, 17.74346], [5.229207, 2.038026, 0.831423], [6.968896, 3.598417, 1.368941], [6.964281, 1.221099, 2.466996], [5.220725, 2.009432, 4.12137], [5.220279, 7.462393, 3.549347], [3.469801, 8.238841, 12.902197], [5.213803, 1.997546, 11.819846], [6.952557, 3.561537, 11.247823], [6.953633, 1.210341, 10.416541], [5.215374, 2.797215, 9.600503], [5.215971, 8.229402, 8.856808], [6.955802, 2.004237, 8.085435], [5.217479, 3.566733, 7.283758], [5.218111, 1.230537, 6.512385], [6.957908, 2.773755, 5.76869], [6.958849, 0.471659, 4.952652], [6.943585, 5.861522, 14.000252], [1.726475, 7.421913, 14.53777], [6.942901, 8.95944, 15.395501], [6.942002, 6.653932, 16.223142], [1.723893, 8.185749, 16.915819], [5.201394, 5.880241, 17.74346], [6.968407, 5.926995, 0.831423], [1.751296, 7.487387, 1.368941], [1.746681, 5.110068, 2.466996], [6.959925, 5.898402, 4.12137], [6.959479, 3.573424, 3.549347], [5.209001, 4.349871, 12.902197], [6.953003, 5.886515, 11.819846], [1.734957, 7.450507, 11.247823], [1.736033, 5.09931, 10.416541], [6.954574, 6.686184, 9.600503], [6.955171, 4.340433, 8.856808], [1.738202, 5.893207, 8.085435], [6.956679, 7.455702, 7.283758], [6.957311, 5.119506, 6.512385], [1.740308, 6.662724, 5.76869], [1.741249, 4.360629, 4.952652]]}}, {"cell": "Σ5(210) tilt boundary with one Zn", "site": "in place of one Ni, 0.0 Å from site 3, 12 neighbours at 2.56–2.63 Å and the next at 3.47", "energy_from_the_grain_eV": -0.259, "dft_version": "0.2.0", "k_mesh": [5, 4, 2], "energy_eV": -511856.47390278766, "stress_GPa": [[1.6635, 0.0002, -0.134], [0.0002, 2.8025, -0.0702], [-0.134, -0.0702, -1.0619]], "total_site_moment_bohr_magnetons": 70.32, "start_made_by": "relaxation in the learned potential PET-OMat", "start_angstrom": {"symbols": ["Ni", "Ni", "Ni", "Ni", "Ni", "Ni", "Ni", "Ni", "Ni", "Ni", "Ni", "Ni", "Ni", "Ni", "Ni", "Ni", "Ni", "Ni", "Ni", "Ni", "Ni", "Ni", "Ni", "Ni", "Ni", "Ni", "Ni", "Ni", "Ni", "Ni", "Ni", "Ni", "Ni", "Ni", "Ni", "Ni", "Ni", "Ni", "Ni", "Ni", "Ni", "Ni", "Ni", "Ni", "Ni", "Ni", "Ni", "Ni", "Ni", "Ni", "Ni", "Ni", "Ni", "Ni", "Ni", "Zn", "Ni", "Ni", "Ni", "Ni", "Ni", "Ni", "Ni", "Ni", "Ni", "Ni", "Ni", "Ni", "Ni", "Ni", "Ni", "Ni", "Ni", "Ni", "Ni", "Ni", "Ni", "Ni", "Ni", "Ni", "Ni", "Ni", "Ni", "Ni", "Ni", "Ni", "Ni", "Ni"], "cell": [[6.9568, 0.0, 0.0], [0.0, 7.777939, 0.0], [-0.028987, 1.490772, 17.769768]], "positions": [[1.6967, 1.989107, 14.011851], [3.465905, 3.523838, 14.54751], [1.725172, 5.073577, 15.406781], [1.725498, 2.772863, 16.240492], [3.463695, 4.305413, 16.924884], [6.941041, 2.000837, 17.757702], [1.749147, 2.050655, 0.848463], [3.490168, 3.609854, 1.374565], [3.484991, 1.226545, 2.476526], [1.741653, 2.010558, 4.124371], [1.741777, 7.461402, 3.557296], [6.948153, 8.231522, 12.909441], [1.704591, 2.004873, 11.819948], [3.474277, 3.543483, 11.252719], [3.475546, 1.222196, 10.408061], [1.737727, 2.794319, 9.595896], [1.739273, 8.22909, 8.849835], [3.477322, 2.005711, 8.077367], [1.738842, 3.566643, 7.281984], [1.73901, 1.230658, 6.510705], [3.479288, 2.774391, 5.769459], [3.47986, 0.472441, 4.956696], [3.465218, 5.848414, 14.011138], [5.214687, 7.422216, 14.580019], [3.464746, 8.981464, 15.416076], [3.46417, 6.663589, 16.230128], [5.199947, 8.195678, 16.934832], [1.724723, 5.890389, 17.752845], [3.490383, 5.938314, 0.843318], [5.229657, 7.500396, 1.380604], [5.22283, 5.113929, 2.475176], [3.481213, 5.898826, 4.127814], [3.480076, 3.574151, 3.553597], [1.725555, 4.34903, 12.908523], [3.474485, 5.864454, 11.8185], [5.223617, 7.442604, 11.219858], [5.214213, 5.092921, 10.416711], [3.476011, 6.685997, 9.604167], [3.476626, 4.337607, 8.858797], [5.215045, 5.891468, 8.087084], [3.478001, 7.454598, 7.284719], [3.478746, 5.118858, 6.515635], [5.21812, 6.661722, 5.772747], [5.219377, 4.361457, 4.954862], [5.234105, 1.989704, 14.011863], [6.944442, 3.554645, 14.565765], [5.204455, 5.073409, 15.406499], [5.2027, 2.772709, 16.240835], [6.941801, 4.304061, 16.934328], [3.462715, 2.007376, 17.764149], [5.231172, 2.050728, 0.849185], [6.969273, 3.614245, 1.37748], [6.964723, 1.224879, 2.476831], [5.220358, 2.010616, 4.123807], [5.218467, 7.461902, 3.557387], [3.469957, 8.236355, 12.908557], [5.243896, 2.004858, 11.819898], [6.952644, 3.574094, 11.231836], [6.953682, 1.205533, 10.403802], [5.214244, 2.794451, 9.595988], [5.214052, 8.22893, 8.850027], [6.95561, 2.00267, 8.083047], [5.21726, 3.566792, 7.282126], [5.218285, 1.230513, 6.510606], [6.957507, 2.77385, 5.77051], [6.958509, 0.471979, 4.955421], [6.94353, 5.870459, 14.007217], [1.717046, 7.422173, 14.579936], [6.942955, 8.964512, 15.420363], [6.94227, 6.656174, 16.245738], [1.726956, 8.195603, 16.934679], [5.20053, 5.889991, 17.753134], [6.968352, 5.939506, 0.848671], [1.751499, 7.500185, 1.380272], [1.74838, 5.114664, 2.475662], [6.95927, 5.899364, 4.124359], [6.958604, 3.573474, 3.554419], [5.21406, 4.348193, 12.908553], [6.952745, 5.885714, 11.823582], [1.725021, 7.442191, 11.219478], [1.736456, 5.092501, 10.416992], [6.954534, 6.676516, 9.590274], [6.955246, 4.337351, 8.849865], [1.739362, 5.891282, 8.087034], [6.956432, 7.455069, 7.281875], [6.957005, 5.119648, 6.512467], [1.740334, 6.661723, 5.772761], [1.740696, 4.361707, 4.954877]]}, "relaxed_by_dft_angstrom": {"symbols": ["Ni", "Ni", "Ni", "Ni", "Ni", "Ni", "Ni", "Ni", "Ni", "Ni", "Ni", "Ni", "Ni", "Ni", "Ni", "Ni", "Ni", "Ni", "Ni", "Ni", "Ni", "Ni", "Ni", "Ni", "Ni", "Ni", "Ni", "Ni", "Ni", "Ni", "Ni", "Ni", "Ni", "Ni", "Ni", "Ni", "Ni", "Ni", "Ni", "Ni", "Ni", "Ni", "Ni", "Ni", "Ni", "Ni", "Ni", "Ni", "Ni", "Ni", "Ni", "Ni", "Ni", "Ni", "Ni", "Zn", "Ni", "Ni", "Ni", "Ni", "Ni", "Ni", "Ni", "Ni", "Ni", "Ni", "Ni", "Ni", "Ni", "Ni", "Ni", "Ni", "Ni", "Ni", "Ni", "Ni", "Ni", "Ni", "Ni", "Ni", "Ni", "Ni", "Ni", "Ni", "Ni", "Ni", "Ni", "Ni"], "cell": [[6.9568, 0.0, 0.0], [0.0, 7.777939, 0.0], [-0.028987, 1.490772, 17.769768]], "positions": [[1.693751, 1.991307, 14.009764], [3.465691, 3.523471, 14.539885], [1.726367, 5.072839, 15.40445], [1.726038, 2.772791, 16.240299], [3.463116, 4.302347, 16.922922], [6.940522, 2.000199, 17.756685], [1.750702, 2.047535, 0.848462], [3.490489, 3.605952, 1.374671], [3.485896, 1.224156, 2.474122], [1.742526, 2.012781, 4.122517], [1.741657, 7.463433, 3.557511], [6.948171, 8.237974, 12.909633], [1.70175, 2.007717, 11.823791], [3.474134, 3.543161, 11.25918], [3.475257, 1.223644, 10.417704], [1.739057, 2.795238, 9.597451], [1.739598, 8.229668, 8.852232], [3.477334, 2.005355, 8.079265], [1.73962, 3.567146, 7.282678], [1.739253, 1.230618, 6.511417], [3.479428, 2.774744, 5.77028], [3.480347, 0.473923, 4.955676], [3.465015, 5.850976, 14.011033], [5.215946, 7.416973, 14.582679], [3.46441, 8.981825, 15.407432], [3.463582, 6.662963, 16.230661], [5.199856, 8.19492, 16.931791], [1.723475, 5.888405, 17.751609], [3.489929, 5.93554, 0.84271], [5.229539, 7.495553, 1.379844], [5.222613, 5.112877, 2.474369], [3.4814, 5.901178, 4.126337], [3.481015, 3.576323, 3.554581], [1.720778, 4.356207, 12.908822], [3.474674, 5.865854, 11.819717], [5.224923, 7.438248, 11.21593], [5.213271, 5.092, 10.41947], [3.476085, 6.686672, 9.605302], [3.476665, 4.336491, 8.859826], [5.21571, 5.891957, 8.089034], [3.478183, 7.455241, 7.28598], [3.478787, 5.119412, 6.514686], [5.217759, 6.662505, 5.773094], [5.220417, 4.363265, 4.954271], [5.236933, 1.991581, 14.009515], [6.944034, 3.550962, 14.567128], [5.202594, 5.072824, 15.404273], [5.201001, 2.772751, 16.240232], [6.941437, 4.304232, 16.931532], [3.462133, 2.003791, 17.762073], [5.229181, 2.047507, 0.848376], [6.968786, 3.607942, 1.377402], [6.964211, 1.22393, 2.475023], [5.220376, 2.012791, 4.122605], [5.220282, 7.463411, 3.557518], [3.469865, 8.243152, 12.908842], [5.247084, 2.007448, 11.823545], [6.952589, 3.570525, 11.230725], [6.953697, 1.206358, 10.40377], [5.213226, 2.795269, 9.597413], [5.213887, 8.229644, 8.852265], [6.955764, 2.003957, 8.084943], [5.216773, 3.567137, 7.282686], [5.218404, 1.230603, 6.511467], [6.957801, 2.774551, 5.771329], [6.95874, 0.473953, 4.955751], [6.943693, 5.868709, 14.008595], [1.715022, 7.417093, 14.582588], [6.942802, 8.964737, 15.42095], [6.941903, 6.657437, 16.244894], [1.726216, 8.194892, 16.931783], [5.200798, 5.888456, 17.751606], [6.968375, 5.936409, 0.849234], [1.751348, 7.495611, 1.379835], [1.749032, 5.112794, 2.47431], [6.959857, 5.901654, 4.122372], [6.959374, 3.574911, 3.55485], [5.218821, 4.35627, 12.908671], [6.95287, 5.885166, 11.824095], [1.723718, 7.438163, 11.215846], [1.737088, 5.091986, 10.419605], [6.954572, 6.678421, 9.592494], [6.955118, 4.339104, 8.851223], [1.738948, 5.891947, 8.089026], [6.956601, 7.455827, 7.282223], [6.957235, 5.119346, 6.512166], [1.741034, 6.662507, 5.773066], [1.740266, 4.363218, 4.954244]]}}, {"cell": "Σ5(210) tilt boundary with one Zn", "site": "in place of one Ni, 0.1 Å from site 2, 11 neighbours at 2.42–2.63 Å and the next at 3.17", "energy_from_the_grain_eV": -0.164, "dft_version": "0.2.0", "k_mesh": [5, 4, 2], "energy_eV": -511856.3804944408, "stress_GPa": [[1.6359, 0.0011, -0.1352], [0.0011, 2.813, 0.0505], [-0.1352, 0.0505, -0.8158]], "total_site_moment_bohr_magnetons": 70.35, "start_made_by": "relaxation in the learned potential PET-OMat", "start_angstrom": {"symbols": ["Ni", "Zn", "Ni", "Ni", "Ni", "Ni", "Ni", "Ni", "Ni", "Ni", "Ni", "Ni", "Ni", "Ni", "Ni", "Ni", "Ni", "Ni", "Ni", "Ni", "Ni", "Ni", "Ni", "Ni", "Ni", "Ni", "Ni", "Ni", "Ni", "Ni", "Ni", "Ni", "Ni", "Ni", "Ni", "Ni", "Ni", "Ni", "Ni", "Ni", "Ni", "Ni", "Ni", "Ni", "Ni", "Ni", "Ni", "Ni", "Ni", "Ni", "Ni", "Ni", "Ni", "Ni", "Ni", "Ni", "Ni", "Ni", "Ni", "Ni", "Ni", "Ni", "Ni", "Ni", "Ni", "Ni", "Ni", "Ni", "Ni", "Ni", "Ni", "Ni", "Ni", "Ni", "Ni", "Ni", "Ni", "Ni", "Ni", "Ni", "Ni", "Ni", "Ni", "Ni", "Ni", "Ni", "Ni", "Ni"], "cell": [[6.9568, 0.0, 0.0], [0.0, 7.777939, 0.0], [-0.028987, 1.490772, 17.769768]], "positions": [[1.666293, 1.923759, 14.009126], [3.467034, 3.498231, 14.416313], [1.72707, 5.060555, 15.408537], [1.720083, 2.743511, 16.234956], [3.463593, 4.275838, 16.926711], [6.940871, 1.973664, 17.766249], [1.752733, 2.022467, 0.8375], [3.490549, 3.577774, 1.384527], [3.485585, 1.21822, 2.4758], [1.742838, 2.021645, 4.126276], [1.740878, 7.474607, 3.558569], [6.948215, 8.208741, 12.899163], [1.73566, 2.025008, 11.829222], [3.47449, 3.583752, 11.251222], [3.475244, 1.232625, 10.423833], [1.739165, 2.814621, 9.602896], [1.738132, 8.247718, 8.86203], [3.477257, 2.02038, 8.090081], [1.73933, 3.58243, 7.288035], [1.739312, 1.245802, 6.517834], [3.479297, 2.787426, 5.774765], [3.480124, 0.484695, 4.959951], [3.464514, 5.888461, 14.002396], [5.211208, 7.401324, 14.553846], [3.464796, 8.93137, 15.394462], [3.463788, 6.626809, 16.237675], [5.195607, 8.162986, 16.931563], [1.725065, 5.860139, 17.758072], [3.489917, 5.909276, 0.847358], [5.227673, 7.473334, 1.37955], [5.226497, 5.107913, 2.479301], [3.481136, 5.91143, 4.125875], [3.480384, 3.587907, 3.560525], [1.674227, 4.37814, 12.881219], [3.474898, 5.897869, 11.826998], [5.205701, 7.471013, 11.250171], [5.214183, 5.120042, 10.41438], [3.475894, 6.705378, 9.605209], [3.47663, 4.359369, 8.858175], [5.216201, 5.911233, 8.087912], [3.477986, 7.471832, 7.289451], [3.478641, 5.135194, 6.516318], [5.218594, 6.677221, 5.774515], [5.220019, 4.374106, 4.960159], [5.26486, 1.922267, 14.009304], [6.943722, 3.526385, 14.564677], [5.202051, 5.061188, 15.407874], [5.20752, 2.743457, 16.234469], [6.941349, 4.279817, 16.928867], [3.462633, 1.97309, 17.745948], [5.22734, 2.022248, 0.837448], [6.968853, 3.581292, 1.379779], [6.963894, 1.220662, 2.478482], [5.21942, 2.021652, 4.126338], [5.219801, 7.474644, 3.55863], [3.469967, 8.263812, 12.914003], [5.21326, 2.02451, 11.828985], [6.952462, 3.578299, 11.223345], [6.953904, 1.225895, 10.424735], [5.212895, 2.814537, 9.60273], [5.215267, 8.24759, 8.861949], [6.955667, 2.020494, 8.092014], [5.216842, 3.58259, 7.288088], [5.21799, 1.245679, 6.517953], [6.957469, 2.787191, 5.776012], [6.958527, 0.485626, 4.959229], [6.943982, 5.848338, 14.009838], [1.720084, 7.402168, 14.554306], [6.943069, 8.932801, 15.441062], [6.942423, 6.635976, 16.24086], [1.731174, 8.162927, 16.931812], [5.199973, 5.860239, 17.757985], [6.968516, 5.910951, 0.84558], [1.753296, 7.473619, 1.379477], [1.744613, 5.107557, 2.479359], [6.959541, 5.910742, 4.126048], [6.958793, 3.584659, 3.559659], [5.265933, 4.377522, 12.880355], [6.952491, 5.917675, 11.817019], [1.742769, 7.470922, 11.250919], [1.736651, 5.119987, 10.415024], [6.954603, 6.706096, 9.600871], [6.955205, 4.359144, 8.855005], [1.738313, 5.91112, 8.087954], [6.95654, 7.472635, 7.288271], [6.957119, 5.135309, 6.516237], [1.73981, 6.677216, 5.774455], [1.740324, 4.374011, 4.960189]]}, "relaxed_by_dft_angstrom": {"symbols": ["Ni", "Zn", "Ni", "Ni", "Ni", "Ni", "Ni", "Ni", "Ni", "Ni", "Ni", "Ni", "Ni", "Ni", "Ni", "Ni", "Ni", "Ni", "Ni", "Ni", "Ni", "Ni", "Ni", "Ni", "Ni", "Ni", "Ni", "Ni", "Ni", "Ni", "Ni", "Ni", "Ni", "Ni", "Ni", "Ni", "Ni", "Ni", "Ni", "Ni", "Ni", "Ni", "Ni", "Ni", "Ni", "Ni", "Ni", "Ni", "Ni", "Ni", "Ni", "Ni", "Ni", "Ni", "Ni", "Ni", "Ni", "Ni", "Ni", "Ni", "Ni", "Ni", "Ni", "Ni", "Ni", "Ni", "Ni", "Ni", "Ni", "Ni", "Ni", "Ni", "Ni", "Ni", "Ni", "Ni", "Ni", "Ni", "Ni", "Ni", "Ni", "Ni", "Ni", "Ni", "Ni", "Ni", "Ni", "Ni"], "cell": [[6.9568, 0.0, 0.0], [0.0, 7.777939, 0.0], [-0.028987, 1.490772, 17.769768]], "positions": [[1.66583, 1.931125, 14.011489], [3.466416, 3.497834, 14.41739], [1.728425, 5.060932, 15.403359], [1.718966, 2.743577, 16.238421], [3.463105, 4.274743, 16.922452], [6.940494, 1.974705, 17.764521], [1.751642, 2.023702, 0.839433], [3.490463, 3.579204, 1.381422], [3.485737, 1.217277, 2.474305], [1.742542, 2.021247, 4.125375], [1.741189, 7.473777, 3.5583], [6.947965, 8.214832, 12.901385], [1.736879, 2.022878, 11.830532], [3.474203, 3.578548, 11.251766], [3.475051, 1.230495, 10.425469], [1.739207, 2.81309, 9.603663], [1.737848, 8.246571, 8.864111], [3.477259, 2.018872, 8.091101], [1.739223, 3.581945, 7.288967], [1.739744, 1.244998, 6.518003], [3.479375, 2.787966, 5.774878], [3.480334, 0.484777, 4.958945], [3.464924, 5.901773, 14.002155], [5.211767, 7.407132, 14.550391], [3.464497, 8.933042, 15.396591], [3.463549, 6.626915, 16.238266], [5.196816, 8.161908, 16.929943], [1.722776, 5.859405, 17.756384], [3.489975, 5.910311, 0.845279], [5.226736, 7.471773, 1.378356], [5.226217, 5.105584, 2.477091], [3.4814, 5.910502, 4.123947], [3.481009, 3.583907, 3.558226], [1.669871, 4.382331, 12.878163], [3.474694, 5.897314, 11.828887], [5.204869, 7.467766, 11.254863], [5.21396, 5.116438, 10.418798], [3.475999, 6.702343, 9.606356], [3.476594, 4.358525, 8.860094], [5.21632, 5.909963, 8.089613], [3.478176, 7.470697, 7.289681], [3.478803, 5.134453, 6.516097], [5.218636, 6.677033, 5.77455], [5.219635, 4.373888, 4.958981], [5.265248, 1.930406, 14.011433], [6.944016, 3.528336, 14.55516], [5.200615, 5.061208, 15.403033], [5.208027, 2.743628, 16.238133], [6.941392, 4.282001, 16.925975], [3.462192, 1.975031, 17.747106], [5.228279, 2.023712, 0.839376], [6.968889, 3.578984, 1.377283], [6.964032, 1.216273, 2.477248], [5.220258, 2.021255, 4.125377], [5.220834, 7.47375, 3.558297], [3.469974, 8.266048, 12.913913], [5.212304, 2.022437, 11.830075], [6.952529, 3.575846, 11.228129], [6.9537, 1.224634, 10.427957], [5.212927, 2.81305, 9.603493], [5.215479, 8.246623, 8.864108], [6.955714, 2.019389, 8.09235], [5.217076, 3.581941, 7.288952], [5.217844, 1.245012, 6.517999], [6.957784, 2.78712, 5.775769], [6.958733, 0.485486, 4.958916], [6.943896, 5.854303, 14.012679], [1.719501, 7.407306, 14.550449], [6.94304, 8.932753, 15.438795], [6.941966, 6.638216, 16.238918], [1.729387, 8.161837, 16.929984], [5.201554, 5.859422, 17.756339], [6.968301, 5.91191, 0.8464], [1.754191, 7.471733, 1.378373], [1.745205, 5.10563, 2.477127], [6.959803, 5.91007, 4.125168], [6.959433, 3.584633, 3.558501], [5.27004, 4.381485, 12.876966], [6.952591, 5.917554, 11.81891], [1.743309, 7.46785, 11.255266], [1.736263, 5.116518, 10.41917], [6.954537, 6.70618, 9.603074], [6.955102, 4.358006, 8.85831], [1.738253, 5.909938, 8.089619], [6.956548, 7.47147, 7.289098], [6.957173, 5.134335, 6.517061], [1.74013, 6.677034, 5.774573], [1.741038, 4.373901, 4.959008]]}}, {"cell": "Σ5(210) tilt boundary with one Zn", "site": "in place of one Ni, 0.0 Å from site 1, with like sites only 2.18 Å apart, 10 neighbours at 2.23–2.61 Å and the next at 3.36", "energy_from_the_grain_eV": -0.09, "dft_version": "0.2.0", "k_mesh": [5, 4, 2], "energy_eV": -511856.3048813856, "stress_GPa": [[1.6622, 0.0003, -0.1338], [0.0003, 2.7855, -0.0094], [-0.1338, -0.0094, -0.9775]], "total_site_moment_bohr_magnetons": 70.4, "start_made_by": "relaxation in the learned potential PET-OMat", "start_angstrom": {"symbols": ["Ni", "Ni", "Ni", "Ni", "Ni", "Ni", "Ni", "Ni", "Ni", "Ni", "Ni", "Ni", "Ni", "Ni", "Ni", "Ni", "Ni", "Ni", "Ni", "Ni", "Ni", "Ni", "Ni", "Ni", "Ni", "Ni", "Ni", "Ni", "Ni", "Ni", "Ni", "Ni", "Ni", "Ni", "Ni", "Ni", "Ni", "Ni", "Ni", "Ni", "Ni", "Ni", "Ni", "Ni", "Ni", "Ni", "Ni", "Ni", "Ni", "Ni", "Ni", "Ni", "Ni", "Ni", "Ni", "Ni", "Ni", "Ni", "Ni", "Ni", "Ni", "Ni", "Ni", "Ni", "Ni", "Ni", "Ni", "Ni", "Ni", "Ni", "Ni", "Ni", "Ni", "Ni", "Ni", "Ni", "Ni", "Ni", "Zn", "Ni", "Ni", "Ni", "Ni", "Ni", "Ni", "Ni", "Ni", "Ni"], "cell": [[6.9568, 0.0, 0.0], [0.0, 7.777939, 0.0], [-0.028987, 1.490772, 17.769768]], "positions": [[1.730282, 1.958612, 14.011827], [3.465165, 3.520695, 14.559351], [1.737432, 5.055757, 15.417621], [1.724619, 2.751701, 16.234837], [3.462686, 4.282892, 16.93635], [6.94043, 1.982228, 17.7518], [1.749401, 2.029945, 0.840902], [3.490134, 3.589612, 1.381765], [3.486001, 1.219732, 2.47321], [1.742858, 2.018293, 4.120858], [1.740961, 7.470943, 3.554435], [6.947636, 8.27692, 12.913914], [1.740317, 2.018631, 11.828435], [3.474501, 3.579061, 11.247804], [3.476212, 1.250524, 10.40097], [1.734649, 2.80607, 9.601069], [1.738206, 8.241393, 8.84978], [3.477778, 2.014701, 8.077431], [1.737842, 3.577492, 7.285116], [1.739871, 1.241098, 6.509745], [3.479564, 2.783039, 5.770494], [3.480563, 0.480844, 4.954173], [3.464182, 5.853834, 14.008287], [5.207031, 7.408666, 14.545274], [3.463961, 8.945502, 15.408041], [3.463338, 6.642383, 16.233734], [5.199926, 8.175581, 16.925714], [1.726109, 5.871849, 17.75878], [3.489439, 5.919874, 0.84256], [5.229853, 7.479899, 1.376227], [5.225181, 5.110233, 2.475844], [3.481226, 5.907585, 4.121797], [3.48071, 3.583395, 3.558008], [1.742472, 4.331128, 12.924282], [3.47508, 5.898085, 11.82682], [5.175437, 7.491783, 11.226791], [5.198354, 5.105896, 10.407447], [3.476596, 6.698671, 9.596584], [3.477309, 4.343849, 8.839375], [5.216418, 5.903505, 8.083824], [3.478518, 7.464848, 7.283165], [3.478955, 5.12966, 6.507333], [5.218191, 6.671557, 5.769458], [5.221275, 4.369533, 4.955495], [5.198526, 1.95868, 14.01174], [6.943697, 3.511525, 14.551812], [5.190043, 5.05583, 15.417936], [5.202066, 2.751724, 16.234678], [6.94111, 4.287857, 16.924184], [3.462039, 1.980508, 17.754174], [5.22987, 2.029929, 0.84079], [6.968353, 3.59065, 1.376268], [6.963617, 1.220576, 2.474154], [5.219961, 2.018223, 4.121184], [5.220319, 7.470553, 3.554373], [3.469698, 8.239663, 12.916731], [5.209701, 2.018789, 11.82849], [6.953216, 3.556612, 11.239098], [6.954212, 1.211347, 10.422998], [5.218439, 2.806112, 9.60103], [5.216261, 8.241304, 8.849936], [6.956085, 2.014076, 8.087134], [5.219192, 3.577531, 7.285024], [5.21822, 1.241101, 6.509926], [6.9579, 2.78352, 5.77226], [6.958786, 0.48115, 4.955072], [6.94245, 5.823997, 14.069554], [1.722976, 7.408701, 14.545557], [6.942333, 8.943956, 15.405744], [6.941824, 6.649084, 16.254043], [1.725716, 8.175648, 16.925849], [5.197983, 5.872194, 17.758921], [6.968245, 5.919884, 0.843449], [1.750174, 7.480098, 1.376419], [1.746004, 5.109566, 2.47556], [6.959902, 5.906626, 4.123072], [6.95902, 3.580507, 3.554919], [5.196954, 4.332655, 12.924659], [6.954218, 5.937778, 11.846564], [1.774571, 7.492078, 11.225322], [1.753478, 5.106165, 10.406884], [6.955055, 6.700567, 9.58646], [6.955482, 4.353693, 8.862583], [1.738981, 5.903594, 8.083798], [6.956915, 7.467948, 7.277407], [6.957478, 5.129935, 6.514445], [1.74083, 6.671588, 5.769388], [1.739656, 4.369324, 4.955542]]}, "relaxed_by_dft_angstrom": {"symbols": ["Ni", "Ni", "Ni", "Ni", "Ni", "Ni", "Ni", "Ni", "Ni", "Ni", "Ni", "Ni", "Ni", "Ni", "Ni", "Ni", "Ni", "Ni", "Ni", "Ni", "Ni", "Ni", "Ni", "Ni", "Ni", "Ni", "Ni", "Ni", "Ni", "Ni", "Ni", "Ni", "Ni", "Ni", "Ni", "Ni", "Ni", "Ni", "Ni", "Ni", "Ni", "Ni", "Ni", "Ni", "Ni", "Ni", "Ni", "Ni", "Ni", "Ni", "Ni", "Ni", "Ni", "Ni", "Ni", "Ni", "Ni", "Ni", "Ni", "Ni", "Ni", "Ni", "Ni", "Ni", "Ni", "Ni", "Ni", "Ni", "Ni", "Ni", "Ni", "Ni", "Ni", "Ni", "Ni", "Ni", "Ni", "Ni", "Zn", "Ni", "Ni", "Ni", "Ni", "Ni", "Ni", "Ni", "Ni", "Ni"], "cell": [[6.9568, 0.0, 0.0], [0.0, 7.777939, 0.0], [-0.028987, 1.490772, 17.769768]], "positions": [[1.732201, 1.963372, 14.013332], [3.465511, 3.524785, 14.553421], [1.73657, 5.058942, 15.412459], [1.723737, 2.755204, 16.235924], [3.462858, 4.284348, 16.931345], [6.940363, 1.982804, 17.752475], [1.749419, 2.030215, 0.841563], [3.490251, 3.588424, 1.379598], [3.485696, 1.219288, 2.472781], [1.743456, 2.018977, 4.120188], [1.741334, 7.471041, 3.554589], [6.947739, 8.280969, 12.92016], [1.737194, 2.01692, 11.829691], [3.474008, 3.572999, 11.25533], [3.475497, 1.246287, 10.410737], [1.734178, 2.803179, 9.602763], [1.740272, 8.240841, 8.853102], [3.477509, 2.014938, 8.081253], [1.738505, 3.578027, 7.28792], [1.739405, 1.240732, 6.511155], [3.479555, 2.782869, 5.771126], [3.480473, 0.481384, 4.954951], [3.465096, 5.862742, 14.004339], [5.208009, 7.410533, 14.541706], [3.464237, 8.94905, 15.4086], [3.463292, 6.642929, 16.233428], [5.200843, 8.176508, 16.923211], [1.724993, 5.871764, 17.756421], [3.489806, 5.919441, 0.840635], [5.229624, 7.477681, 1.37584], [5.225294, 5.108033, 2.474106], [3.481547, 5.908334, 4.12159], [3.481117, 3.58333, 3.557168], [1.741339, 4.334966, 12.924139], [3.474625, 5.891211, 11.821182], [5.173961, 7.485819, 11.232975], [5.196765, 5.101612, 10.408272], [3.476377, 6.699011, 9.598717], [3.476916, 4.342391, 8.843633], [5.214971, 5.903748, 8.084182], [3.478374, 7.465151, 7.285861], [3.479014, 5.129929, 6.508191], [5.218061, 6.671992, 5.769771], [5.221496, 4.369996, 4.955857], [5.197984, 1.963259, 14.013263], [6.943834, 3.513105, 14.551737], [5.191919, 5.059024, 15.412672], [5.202962, 2.755193, 16.235858], [6.941282, 4.288609, 16.924568], [3.461966, 1.981475, 17.753702], [5.230143, 2.030217, 0.84155], [6.968692, 3.589761, 1.37686], [6.964093, 1.219222, 2.473377], [5.2196, 2.018977, 4.120205], [5.220913, 7.471079, 3.554646], [3.46962, 8.244198, 12.921104], [5.212087, 2.017409, 11.829668], [6.952777, 3.545718, 11.234069], [6.95363, 1.20379, 10.423187], [5.218295, 2.803175, 9.60269], [5.213509, 8.240767, 8.853229], [6.955887, 2.013011, 8.088221], [5.218217, 3.578043, 7.287881], [5.218597, 1.240719, 6.511196], [6.957972, 2.78427, 5.773325], [6.958908, 0.482094, 4.955439], [6.943198, 5.825373, 14.06073], [1.722773, 7.410364, 14.54146], [6.942719, 8.945196, 15.402405], [6.941645, 6.650504, 16.24659], [1.724876, 8.176502, 16.923139], [5.198854, 5.871781, 17.756521], [6.968155, 5.919599, 0.84003], [1.750975, 7.477634, 1.375793], [1.746081, 5.10811, 2.474077], [6.959909, 5.907385, 4.121789], [6.95952, 3.580345, 3.55577], [5.197748, 4.335209, 12.924298], [6.953651, 5.936634, 11.836875], [1.774961, 7.485997, 11.231936], [1.754036, 5.101684, 10.407801], [6.954747, 6.702598, 9.586052], [6.955214, 4.357272, 8.867184], [1.740058, 5.903759, 8.084025], [6.956783, 7.467707, 7.279427], [6.957373, 5.128876, 6.516236], [1.741098, 6.671984, 5.769732], [1.739477, 4.37, 4.955848]]}}, {"cell": "clean Σ9(221) tilt boundary", "dft_version": "0.2.0", "k_mesh": [5, 5, 2], "energy_eV": -561138.5082560682, "stress_GPa": [[1.4584, -0.0, 0.0], [-0.0, -0.1694, -0.0], [0.0, -0.0, -0.5328]], "total_site_moment_bohr_magnetons": 76.3, "start_made_by": "relaxation in the learned potential PET-OMat", "start_angstrom": {"symbols": ["Ni", "Ni", "Ni", "Ni", "Ni", "Ni", "Ni", "Ni", "Ni", "Ni", "Ni", "Ni", "Ni", "Ni", "Ni", "Ni", "Ni", "Ni", "Ni", "Ni", "Ni", "Ni", "Ni", "Ni", "Ni", "Ni", "Ni", "Ni", "Ni", "Ni", "Ni", "Ni", "Ni", "Ni", "Ni", "Ni", "Ni", "Ni", "Ni", "Ni", "Ni", "Ni", "Ni", "Ni", "Ni", "Ni", "Ni", "Ni", "Ni", "Ni", "Ni", "Ni", "Ni", "Ni", "Ni", "Ni", "Ni", "Ni", "Ni", "Ni", "Ni", "Ni", "Ni", "Ni", "Ni", "Ni", "Ni", "Ni", "Ni", "Ni", "Ni", "Ni", "Ni", "Ni", "Ni", "Ni", "Ni", "Ni", "Ni", "Ni", "Ni", "Ni", "Ni", "Ni", "Ni", "Ni", "Ni", "Ni", "Ni", "Ni", "Ni", "Ni", "Ni", "Ni", "Ni", "Ni"], "cell": [[7.378801, -0.0, -0.0], [0.0, 7.378801, -0.0], [0.0, 0.0, 19.057389]], "positions": [[3.07473, 4.954453, 14.376013], [4.304531, 1.265053, 15.427289], [3.07473, 3.251976, 15.909833], [4.304531, 5.379614, 16.408877], [3.07473, 7.372618, 17.054974], [4.304531, 2.057032, 17.678856], [3.07473, 4.133414, 18.191449], [4.304531, 6.157367, 18.790021], [0.61513, 0.814702, 0.331964], [1.84493, 2.904012, 0.885254], [0.61513, 4.940148, 1.484586], [1.84493, 6.964101, 2.083158], [0.61513, 1.661682, 2.595752], [1.84493, 3.724896, 3.219634], [0.61513, 5.717901, 3.86573], [1.84493, 0.466738, 4.364774], [1.84493, 6.941376, 13.893469], [3.07473, 1.690213, 13.394425], [1.84493, 3.683218, 12.748328], [3.07473, 5.746432, 12.124446], [1.84493, 0.444014, 11.611853], [3.07473, 2.467966, 11.013281], [1.84493, 4.504102, 10.413949], [3.07473, 6.593412, 9.860659], [1.84493, 1.250748, 9.261327], [3.07473, 3.2747, 8.662755], [1.84493, 5.351082, 8.150161], [3.07473, 0.035496, 7.526279], [1.84493, 2.0285, 6.880183], [3.07473, 4.156139, 6.381139], [1.84493, 6.143061, 5.898594], [3.07473, 2.453661, 4.847318], [5.534331, 4.954453, 14.376013], [6.764131, 1.265053, 15.427289], [5.534331, 3.251976, 15.909833], [6.764131, 5.379614, 16.408877], [5.534331, 7.372618, 17.054974], [6.764131, 2.057032, 17.678856], [5.534331, 4.133414, 18.191449], [6.764131, 6.157367, 18.790021], [3.07473, 0.814702, 0.331964], [4.304531, 2.904012, 0.885254], [3.07473, 4.940148, 1.484586], [4.304531, 6.964101, 2.083158], [3.07473, 1.661682, 2.595752], [4.304531, 3.724896, 3.219634], [3.07473, 5.717901, 3.86573], [4.304531, 0.466738, 4.364774], [4.304531, 6.941376, 13.893469], [5.534331, 1.690213, 13.394425], [4.304531, 3.683218, 12.748328], [5.534331, 5.746432, 12.124446], [4.304531, 0.444014, 11.611853], [5.534331, 2.467966, 11.013281], [4.304531, 4.504102, 10.413949], [5.534331, 6.593412, 9.860659], [4.304531, 1.250748, 9.261327], [5.534331, 3.2747, 8.662755], [4.304531, 5.351082, 8.150161], [5.534331, 0.035496, 7.526279], [4.304531, 2.0285, 6.880183], [5.534331, 4.156139, 6.381139], [4.304531, 6.143061, 5.898594], [5.534331, 2.453661, 4.847318], [0.61513, 4.954453, 14.376013], [1.84493, 1.265053, 15.427289], [0.61513, 3.251976, 15.909833], [1.84493, 5.379614, 16.408877], [0.61513, 7.372618, 17.054974], [1.84493, 2.057032, 17.678856], [0.61513, 4.133414, 18.191449], [1.84493, 6.157367, 18.790021], [5.534331, 0.814702, 0.331964], [6.764131, 2.904012, 0.885254], [5.534331, 4.940148, 1.484586], [6.764131, 6.964101, 2.083158], [5.534331, 1.661682, 2.595752], [6.764131, 3.724896, 3.219634], [5.534331, 5.717901, 3.86573], [6.764131, 0.466738, 4.364774], [6.764131, 6.941376, 13.893469], [0.61513, 1.690213, 13.394425], [6.764131, 3.683218, 12.748328], [0.61513, 5.746432, 12.124446], [6.764131, 0.444014, 11.611853], [0.61513, 2.467966, 11.013281], [6.764131, 4.504102, 10.413949], [0.61513, 6.593412, 9.860659], [6.764131, 1.250748, 9.261327], [0.61513, 3.2747, 8.662755], [6.764131, 5.351082, 8.150161], [0.61513, 0.035496, 7.526279], [6.764131, 2.0285, 6.880183], [0.61513, 4.156139, 6.381139], [6.764131, 6.143061, 5.898594], [0.61513, 2.453661, 4.847318]]}, "relaxed_by_dft_angstrom": {"symbols": ["Ni", "Ni", "Ni", "Ni", "Ni", "Ni", "Ni", "Ni", "Ni", "Ni", "Ni", "Ni", "Ni", "Ni", "Ni", "Ni", "Ni", "Ni", "Ni", "Ni", "Ni", "Ni", "Ni", "Ni", "Ni", "Ni", "Ni", "Ni", "Ni", "Ni", "Ni", "Ni", "Ni", "Ni", "Ni", "Ni", "Ni", "Ni", "Ni", "Ni", "Ni", "Ni", "Ni", "Ni", "Ni", "Ni", "Ni", "Ni", "Ni", "Ni", "Ni", "Ni", "Ni", "Ni", "Ni", "Ni", "Ni", "Ni", "Ni", "Ni", "Ni", "Ni", "Ni", "Ni", "Ni", "Ni", "Ni", "Ni", "Ni", "Ni", "Ni", "Ni", "Ni", "Ni", "Ni", "Ni", "Ni", "Ni", "Ni", "Ni", "Ni", "Ni", "Ni", "Ni", "Ni", "Ni", "Ni", "Ni", "Ni", "Ni", "Ni", "Ni", "Ni", "Ni", "Ni", "Ni"], "cell": [[7.378801, 0.0, 0.0], [0.0, 7.378801, 0.0], [0.0, 0.0, 19.057389]], "positions": [[3.07473, 4.957067, 14.374823], [4.304531, 1.267666, 15.428479], [3.07473, 3.258985, 15.918489], [4.304531, 5.375549, 16.419784], [3.07473, 7.376169, 17.06123], [4.304531, 2.056796, 17.678115], [3.07473, 4.130511, 18.196071], [4.304531, 6.160526, 18.795124], [0.61513, 0.817953, 0.330651], [1.84493, 2.90076, 0.886568], [0.61513, 4.936989, 1.479484], [1.84493, 6.967003, 2.078536], [0.61513, 1.661918, 2.596492], [1.84493, 3.721346, 3.213377], [0.61513, 5.721965, 3.854824], [1.84493, 0.459728, 4.356119], [1.84493, 6.948386, 13.884813], [3.07473, 1.686149, 13.383518], [1.84493, 3.686769, 12.742072], [3.07473, 5.746197, 12.125187], [1.84493, 0.441111, 11.607231], [3.07473, 2.471125, 11.008178], [1.84493, 4.507354, 10.415262], [3.07473, 6.590161, 9.859345], [1.84493, 1.247589, 9.266429], [3.07473, 3.277603, 8.667377], [1.84493, 5.351318, 8.149421], [3.07473, 0.031945, 7.532536], [1.84493, 2.032565, 6.891089], [3.07473, 4.149129, 6.389794], [1.84493, 6.140448, 5.899784], [3.07473, 2.451047, 4.846129], [5.534331, 4.957067, 14.374823], [6.764131, 1.267666, 15.428479], [5.534331, 3.258985, 15.918489], [6.764131, 5.375549, 16.419784], [5.534331, 7.376169, 17.06123], [6.764131, 2.056796, 17.678115], [5.534331, 4.130511, 18.196071], [6.764131, 6.160526, 18.795124], [3.07473, 0.817953, 0.330651], [4.304531, 2.90076, 0.886568], [3.07473, 4.936989, 1.479484], [4.304531, 6.967003, 2.078536], [3.07473, 1.661918, 2.596492], [4.304531, 3.721346, 3.213377], [3.07473, 5.721965, 3.854824], [4.304531, 0.459728, 4.356119], [4.304531, 6.948386, 13.884813], [5.534331, 1.686149, 13.383518], [4.304531, 3.686769, 12.742072], [5.534331, 5.746197, 12.125187], [4.304531, 0.441111, 11.607231], [5.534331, 2.471125, 11.008178], [4.304531, 4.507354, 10.415262], [5.534331, 6.590161, 9.859345], [4.304531, 1.247589, 9.266429], [5.534331, 3.277603, 8.667377], [4.304531, 5.351318, 8.149421], [5.534331, 0.031945, 7.532536], [4.304531, 2.032565, 6.891089], [5.534331, 4.149129, 6.389794], [4.304531, 6.140448, 5.899784], [5.534331, 2.451047, 4.846129], [0.61513, 4.957067, 14.374823], [1.84493, 1.267666, 15.428479], [0.61513, 3.258985, 15.918489], [1.84493, 5.375549, 16.419784], [0.61513, 7.376169, 17.06123], [1.84493, 2.056796, 17.678115], [0.61513, 4.130511, 18.196071], [1.84493, 6.160526, 18.795124], [5.534331, 0.817953, 0.330651], [6.764131, 2.90076, 0.886568], [5.534331, 4.936989, 1.479484], [6.764131, 6.967003, 2.078536], [5.534331, 1.661918, 2.596492], [6.764131, 3.721346, 3.213377], [5.534331, 5.721965, 3.854824], [6.764131, 0.459728, 4.356119], [6.764131, 6.948386, 13.884813], [0.61513, 1.686149, 13.383518], [6.764131, 3.686769, 12.742072], [0.61513, 5.746197, 12.125187], [6.764131, 0.441111, 11.607231], [0.61513, 2.471125, 11.008178], [6.764131, 4.507354, 10.415262], [0.61513, 6.590161, 9.859345], [6.764131, 1.247589, 9.266429], [0.61513, 3.277603, 8.667377], [6.764131, 5.351318, 8.149421], [0.61513, 0.031945, 7.532536], [6.764131, 2.032565, 6.891089], [0.61513, 4.149129, 6.389794], [6.764131, 6.140448, 5.899784], [0.61513, 2.451047, 4.846129]]}}, {"cell": "Σ9(221) tilt boundary with one Zn", "site": "in place of one Ni, 0.1 Å from site 2, with like sites only 2.46 Å apart, 11 neighbours at 2.33–2.87 Å and the next at 3.34", "energy_from_the_grain_eV": -0.093, "dft_version": "0.2.0", "k_mesh": [5, 5, 2], "energy_eV": -558619.3479767368, "stress_GPa": [[1.1116, -0.0, -0.0], [-0.0, -0.6151, 0.1338], [-0.0, 0.1338, -0.9307]], "total_site_moment_bohr_magnetons": 74.64, "start_made_by": "relaxation in the learned potential PET-OMat", "start_angstrom": {"symbols": ["Ni", "Ni", "Ni", "Ni", "Ni", "Ni", "Ni", "Ni", "Ni", "Ni", "Ni", "Ni", "Ni", "Ni", "Ni", "Ni", "Ni", "Ni", "Ni", "Ni", "Ni", "Ni", "Ni", "Ni", "Ni", "Ni", "Ni", "Ni", "Ni", "Ni", "Ni", "Ni", "Ni", "Ni", "Ni", "Ni", "Ni", "Ni", "Ni", "Ni", "Ni", "Ni", "Ni", "Ni", "Ni", "Ni", "Ni", "Ni", "Ni", "Ni", "Ni", "Ni", "Ni", "Ni", "Ni", "Ni", "Ni", "Ni", "Ni", "Ni", "Ni", "Ni", "Ni", "Ni", "Ni", "Ni", "Zn", "Ni", "Ni", "Ni", "Ni", "Ni", "Ni", "Ni", "Ni", "Ni", "Ni", "Ni", "Ni", "Ni", "Ni", "Ni", "Ni", "Ni", "Ni", "Ni", "Ni", "Ni", "Ni", "Ni", "Ni", "Ni", "Ni", "Ni", "Ni", "Ni"], "cell": [[7.378801, 0.0, 0.0], [0.0, 7.378801, 0.0], [0.0, 0.0, 19.057389]], "positions": [[3.071966, 4.982261, 14.384545], [4.305475, 1.234674, 15.449162], [3.092631, 3.240827, 15.907706], [4.305475, 5.361526, 16.434612], [3.081705, 7.363437, 17.099115], [4.305475, 2.045955, 17.688526], [3.073591, 4.116466, 18.198235], [4.305475, 6.140135, 18.816965], [0.616074, 0.811095, 0.34311], [1.844675, 2.896405, 0.893622], [0.616074, 4.930242, 1.50261], [1.845739, 6.96085, 2.093044], [0.616074, 1.659693, 2.603167], [1.846378, 3.714451, 3.227525], [0.616074, 5.715112, 3.867591], [1.845815, 0.459393, 4.360587], [1.856571, 6.976127, 13.825413], [3.075487, 1.715747, 13.406719], [1.84052, 3.710332, 12.755214], [3.077956, 5.756629, 12.115876], [1.848708, 0.466857, 11.591237], [3.075382, 2.494251, 11.018092], [1.846467, 4.522162, 10.412725], [3.076842, 6.606618, 9.857565], [1.846258, 1.268136, 9.267599], [3.075972, 3.293565, 8.669771], [1.846439, 5.364214, 8.148671], [3.076072, 0.047427, 7.536032], [1.846073, 2.048071, 6.899633], [3.076089, 4.158551, 6.387555], [1.846242, 6.150628, 5.907036], [3.076477, 2.446078, 4.857409], [5.538983, 4.982261, 14.384545], [6.750827, 1.193035, 15.445192], [5.518318, 3.240827, 15.907706], [6.757342, 5.380151, 16.433131], [5.529245, 7.363437, 17.099115], [6.762302, 2.04524, 17.68959], [5.537358, 4.116466, 18.198235], [6.765268, 6.145108, 18.816485], [3.077596, 0.807579, 0.351244], [4.305475, 2.894721, 0.894884], [3.074517, 4.926226, 1.494324], [4.305475, 6.95986, 2.091016], [3.075501, 1.660123, 2.606348], [4.305475, 3.715316, 3.225551], [3.07621, 5.715783, 3.867384], [4.305475, 0.458299, 4.360401], [4.305475, 6.962703, 13.868315], [5.535463, 1.715747, 13.406719], [4.305475, 3.709022, 12.751677], [5.532993, 5.756629, 12.115876], [4.305475, 0.463853, 11.612029], [5.535567, 2.494251, 11.018092], [4.305475, 4.521092, 10.413695], [5.534108, 6.606618, 9.857565], [4.305475, 1.266611, 9.274855], [5.534978, 3.293565, 8.669771], [4.305475, 5.364218, 8.150453], [5.534878, 0.047427, 7.536032], [4.305475, 2.047002, 6.902043], [5.534861, 4.158551, 6.387555], [4.305475, 6.150882, 5.908109], [5.534472, 2.446078, 4.857409], [0.616074, 5.055389, 14.364693], [1.860123, 1.193035, 15.445192], [0.616074, 3.234882, 15.815472], [1.853608, 5.380151, 16.433131], [0.616074, 7.364937, 17.094236], [1.848647, 2.04524, 17.68959], [0.616074, 4.12257, 18.203724], [1.845681, 6.145108, 18.816485], [5.533354, 0.807579, 0.351244], [6.766275, 2.896405, 0.893622], [5.536432, 4.926226, 1.494324], [6.76521, 6.96085, 2.093044], [5.535449, 1.660123, 2.606348], [6.764571, 3.714451, 3.227525], [5.534739, 5.715783, 3.867384], [6.765134, 0.459393, 4.360587], [6.754379, 6.976127, 13.825413], [0.616074, 1.692347, 13.387618], [6.770429, 3.710332, 12.755214], [0.616074, 5.764845, 12.099204], [6.762242, 0.466857, 11.591237], [0.616074, 2.495018, 11.01408], [6.764483, 4.522162, 10.412725], [0.616074, 6.608764, 9.848455], [6.764691, 1.268136, 9.267599], [0.616074, 3.294723, 8.668359], [6.76451, 5.364214, 8.148671], [0.616074, 0.048306, 7.531672], [6.764876, 2.048071, 6.899633], [0.616074, 4.15868, 6.386041], [6.764707, 6.150628, 5.907036], [0.616074, 2.445596, 4.856214]]}, "relaxed_by_dft_angstrom": {"symbols": ["Ni", "Ni", "Ni", "Ni", "Ni", "Ni", "Ni", "Ni", "Ni", "Ni", "Ni", "Ni", "Ni", "Ni", "Ni", "Ni", "Ni", "Ni", "Ni", "Ni", "Ni", "Ni", "Ni", "Ni", "Ni", "Ni", "Ni", "Ni", "Ni", "Ni", "Ni", "Ni", "Ni", "Ni", "Ni", "Ni", "Ni", "Ni", "Ni", "Ni", "Ni", "Ni", "Ni", "Ni", "Ni", "Ni", "Ni", "Ni", "Ni", "Ni", "Ni", "Ni", "Ni", "Ni", "Ni", "Ni", "Ni", "Ni", "Ni", "Ni", "Ni", "Ni", "Ni", "Ni", "Ni", "Ni", "Zn", "Ni", "Ni", "Ni", "Ni", "Ni", "Ni", "Ni", "Ni", "Ni", "Ni", "Ni", "Ni", "Ni", "Ni", "Ni", "Ni", "Ni", "Ni", "Ni", "Ni", "Ni", "Ni", "Ni", "Ni", "Ni", "Ni", "Ni", "Ni", "Ni"], "cell": [[7.378801, 0.0, 0.0], [0.0, 7.378801, 0.0], [0.0, 0.0, 19.057389]], "positions": [[3.073419, 4.981768, 14.383423], [4.305475, 1.237107, 15.448794], [3.095134, 3.243664, 15.910409], [4.305475, 5.359976, 16.43314], [3.082053, 7.363756, 17.095589], [4.305475, 2.043579, 17.686835], [3.0731, 4.118186, 18.197656], [4.305475, 6.140615, 18.814578], [0.616074, 0.809649, 0.340283], [1.84384, 2.894648, 0.893651], [0.616074, 4.932152, 1.50052], [1.845745, 6.960117, 2.092144], [0.616074, 1.657248, 2.601739], [1.846379, 3.713896, 3.225414], [0.616074, 5.7138, 3.865971], [1.846023, 0.460001, 4.360077], [1.853729, 6.9726, 13.835603], [3.074795, 1.712799, 13.406162], [1.841578, 3.709406, 12.754198], [3.07894, 5.757857, 12.115748], [1.848449, 0.465041, 11.596096], [3.075084, 2.492785, 11.018126], [1.845523, 4.522133, 10.413913], [3.077068, 6.607998, 9.858208], [1.846134, 1.267714, 9.267831], [3.075691, 3.293672, 8.668967], [1.846169, 5.365466, 8.150086], [3.076135, 0.048272, 7.536588], [1.84593, 2.049191, 6.898452], [3.075799, 4.160319, 6.387612], [1.84629, 6.152178, 5.906612], [3.076263, 2.447162, 4.856078], [5.53753, 4.981768, 14.383423], [6.750153, 1.196114, 15.444531], [5.515815, 3.243664, 15.910409], [6.756776, 5.383337, 16.42911], [5.528896, 7.363756, 17.095589], [6.762356, 2.047343, 17.691551], [5.53785, 4.118186, 18.197656], [6.764115, 6.148037, 18.813439], [3.078547, 0.806059, 0.348943], [4.305475, 2.893595, 0.892435], [3.073563, 4.925831, 1.492762], [4.305475, 6.95843, 2.090476], [3.075691, 1.658516, 2.605106], [4.305475, 3.71479, 3.22286], [3.076454, 5.714365, 3.868187], [4.305475, 0.45876, 4.361738], [4.305475, 6.961613, 13.87147], [5.536154, 1.712799, 13.406162], [4.305475, 3.708095, 12.750908], [5.532009, 5.757857, 12.115748], [4.305475, 0.46399, 11.61308], [5.535865, 2.492785, 11.018126], [4.305475, 4.519993, 10.414548], [5.533882, 6.607998, 9.858208], [4.305475, 1.267003, 9.273938], [5.535258, 3.293672, 8.668967], [4.305475, 5.364616, 8.151378], [5.534815, 0.048272, 7.536588], [4.305475, 2.048396, 6.900447], [5.53515, 4.160319, 6.387612], [4.305475, 6.151846, 5.908192], [5.534686, 2.447162, 4.856078], [0.616074, 5.046409, 14.368565], [1.860797, 1.196114, 15.444531], [0.616074, 3.228657, 15.821474], [1.854174, 5.383337, 16.42911], [0.616074, 7.367047, 17.087769], [1.848593, 2.047343, 17.691551], [0.616074, 4.127935, 18.206215], [1.846834, 6.148037, 18.813439], [5.532403, 0.806059, 0.348943], [6.767109, 2.894648, 0.893651], [5.537387, 4.925831, 1.492762], [6.765204, 6.960117, 2.092144], [5.535259, 1.658516, 2.605106], [6.764571, 3.713896, 3.225414], [5.534496, 5.714365, 3.868187], [6.764926, 0.460001, 4.360077], [6.757221, 6.9726, 13.835603], [0.616074, 1.692697, 13.391749], [6.769372, 3.709406, 12.754198], [0.616074, 5.763716, 12.104237], [6.762501, 0.465041, 11.596096], [0.616074, 2.492177, 11.015233], [6.765426, 4.522133, 10.413913], [0.616074, 6.608993, 9.85201], [6.764816, 1.267714, 9.267831], [0.616074, 3.293921, 8.668223], [6.76478, 5.365466, 8.150086], [0.616074, 0.048762, 7.532563], [6.765019, 2.049191, 6.898452], [0.616074, 4.160479, 6.386882], [6.76466, 6.152178, 5.906612], [0.616074, 2.447023, 4.854995]]}}, {"cell": "Σ9(221) tilt boundary with one Zn", "site": "in place of one Ni, 0.1 Å from site 3, with like sites only 2.46 Å apart, 11 neighbours at 2.44–2.57 Å and the next at 2.93", "energy_from_the_grain_eV": -0.08, "dft_version": "0.2.0", "k_mesh": [5, 5, 2], "energy_eV": -558619.3337296268, "stress_GPa": [[0.9606, -0.0, -0.0], [-0.0, -0.4378, 0.149], [-0.0, 0.149, -0.9985]], "total_site_moment_bohr_magnetons": 74.71, "start_made_by": "relaxation in the learned potential PET-OMat", "start_angstrom": {"symbols": ["Ni", "Ni", "Ni", "Ni", "Ni", "Ni", "Ni", "Ni", "Ni", "Ni", "Ni", "Ni", "Ni", "Ni", "Ni", "Ni", "Ni", "Ni", "Ni", "Ni", "Ni", "Ni", "Ni", "Ni", "Ni", "Ni", "Ni", "Ni", "Zn", "Ni", "Ni", "Ni", "Ni", "Ni", "Ni", "Ni", "Ni", "Ni", "Ni", "Ni", "Ni", "Ni", "Ni", "Ni", "Ni", "Ni", "Ni", "Ni", "Ni", "Ni", "Ni", "Ni", "Ni", "Ni", "Ni", "Ni", "Ni", "Ni", "Ni", "Ni", "Ni", "Ni", "Ni", "Ni", "Ni", "Ni", "Ni", "Ni", "Ni", "Ni", "Ni", "Ni", "Ni", "Ni", "Ni", "Ni", "Ni", "Ni", "Ni", "Ni", "Ni", "Ni", "Ni", "Ni", "Ni", "Ni", "Ni", "Ni", "Ni", "Ni", "Ni", "Ni", "Ni", "Ni", "Ni", "Ni"], "cell": [[7.378801, 0.0, 0.0], [0.0, 7.378801, 0.0], [0.0, 0.0, 19.057389]], "positions": [[3.075885, 4.952892, 14.381762], [4.306347, 1.278052, 15.431317], [3.076001, 3.266038, 15.926843], [4.305501, 5.388943, 16.420257], [3.075778, 7.388024, 17.060537], [4.306021, 2.067603, 17.680798], [3.076018, 4.144402, 18.195715], [4.305615, 6.175696, 18.794245], [0.615487, 0.830546, 0.328571], [1.845874, 2.916774, 0.883514], [0.616256, 4.955652, 1.474112], [1.845874, 6.979762, 2.071825], [0.615325, 1.678171, 2.58711], [1.845874, 3.74221, 3.203217], [0.617121, 5.738527, 3.862173], [1.845874, 0.479695, 4.333811], [1.845874, 6.944484, 13.902798], [3.076076, 1.679877, 13.389964], [1.845874, 3.679096, 12.751141], [3.075037, 5.73732, 12.140375], [1.845874, 0.430116, 11.62855], [3.076266, 2.463658, 11.01963], [1.845874, 4.493883, 10.4246], [3.075928, 6.572519, 9.880631], [1.845874, 1.232049, 9.299579], [3.081416, 3.268332, 8.67618], [1.845874, 5.333291, 8.160326], [3.094468, -0.00724, 7.582303], [1.845874, 1.972907, 6.863345], [3.079831, 4.172828, 6.384552], [1.845874, 6.176268, 5.911163], [3.091163, 2.487902, 4.818953], [5.535275, 4.955861, 14.381135], [6.764202, 1.278052, 15.431317], [5.535275, 3.267276, 15.92581], [6.765048, 5.388943, 16.420257], [5.535275, 7.388081, 17.063009], [6.764529, 2.067603, 17.680798], [5.535275, 4.145222, 18.195014], [6.764935, 6.175696, 18.794245], [3.076261, 0.830546, 0.328571], [4.30653, 2.916306, 0.883263], [3.075493, 4.955652, 1.474112], [4.304384, 6.982977, 2.083238], [3.076423, 1.678171, 2.58711], [4.310114, 3.748885, 3.197629], [3.074628, 5.738527, 3.862173], [4.303738, 0.480382, 4.365388], [4.305151, 6.945583, 13.898548], [5.535275, 1.677316, 13.387106], [4.306192, 3.678826, 12.755358], [5.535275, 5.739973, 12.136163], [4.30461, 0.432381, 11.617803], [5.535275, 2.463073, 11.019478], [4.308876, 4.499204, 10.433799], [5.535275, 6.581458, 9.870667], [4.304865, 1.240865, 9.280123], [5.535275, 3.2636, 8.674127], [4.310855, 5.328098, 8.163618], [5.535275, 0.022917, 7.553206], [4.317075, 2.016459, 6.884485], [5.535275, 4.150714, 6.399557], [4.310483, 6.155699, 5.907736], [5.535275, 2.476886, 4.839082], [0.615863, 4.952892, 14.381762], [1.845874, 1.278949, 15.431816], [0.615748, 3.266038, 15.926843], [1.845874, 5.388491, 16.419515], [0.615971, 7.388024, 17.060537], [1.845874, 2.068029, 17.680535], [0.61573, 4.144402, 18.195715], [1.845874, 6.174639, 18.791723], [5.535275, 0.830808, 0.33403], [6.76402, 2.916306, 0.883263], [5.535275, 4.957365, 1.4739], [6.766166, 6.982977, 2.083238], [5.535275, 1.677998, 2.597258], [6.760436, 3.748885, 3.197629], [5.535275, 5.743529, 3.856732], [6.766812, 0.480382, 4.365388], [6.765399, 6.945583, 13.898548], [0.615673, 1.679877, 13.389964], [6.764358, 3.678826, 12.755358], [0.616712, 5.73732, 12.140375], [6.76594, 0.432381, 11.617803], [0.615483, 2.463658, 11.01963], [6.761674, 4.499204, 10.433799], [0.615821, 6.572519, 9.880631], [6.765685, 1.240865, 9.280123], [0.610332, 3.268332, 8.67618], [6.759695, 5.328098, 8.163618], [0.59728, -0.00724, 7.582303], [6.753475, 2.016459, 6.884485], [0.611918, 4.172828, 6.384552], [6.760066, 6.155699, 5.907736], [0.600586, 2.487902, 4.818953]]}, "relaxed_by_dft_angstrom": {"symbols": ["Ni", "Ni", "Ni", "Ni", "Ni", "Ni", "Ni", "Ni", "Ni", "Ni", "Ni", "Ni", "Ni", "Ni", "Ni", "Ni", "Ni", "Ni", "Ni", "Ni", "Ni", "Ni", "Ni", "Ni", "Ni", "Ni", "Ni", "Ni", "Zn", "Ni", "Ni", "Ni", "Ni", "Ni", "Ni", "Ni", "Ni", "Ni", "Ni", "Ni", "Ni", "Ni", "Ni", "Ni", "Ni", "Ni", "Ni", "Ni", "Ni", "Ni", "Ni", "Ni", "Ni", "Ni", "Ni", "Ni", "Ni", "Ni", "Ni", "Ni", "Ni", "Ni", "Ni", "Ni", "Ni", "Ni", "Ni", "Ni", "Ni", "Ni", "Ni", "Ni", "Ni", "Ni", "Ni", "Ni", "Ni", "Ni", "Ni", "Ni", "Ni", "Ni", "Ni", "Ni", "Ni", "Ni", "Ni", "Ni", "Ni", "Ni", "Ni", "Ni", "Ni", "Ni", "Ni", "Ni"], "cell": [[7.378801, 0.0, 0.0], [0.0, 7.378801, 0.0], [0.0, 0.0, 19.057389]], "positions": [[3.075356, 4.952946, 14.381563], [4.306694, 1.277736, 15.43149], [3.075967, 3.265732, 15.927354], [4.30545, 5.387925, 16.420679], [3.075455, 7.388201, 17.060727], [4.306073, 2.067927, 17.681919], [3.076117, 4.143718, 18.197323], [4.30575, 6.174698, 18.795278], [0.615498, 0.830128, 0.329923], [1.845874, 2.916114, 0.88722], [0.616543, 4.953888, 1.477285], [1.845874, 6.978205, 2.073032], [0.616317, 1.677831, 2.591588], [1.845874, 3.741489, 3.209949], [0.617926, 5.738313, 3.862978], [1.845874, 0.480911, 4.336366], [1.845874, 6.94458, 13.898037], [3.076023, 1.679765, 13.388772], [1.845874, 3.680564, 12.748872], [3.075323, 5.738425, 12.138174], [1.845874, 0.430396, 11.625598], [3.075862, 2.46418, 11.019413], [1.845874, 4.495241, 10.423345], [3.074925, 6.57312, 9.87607], [1.845874, 1.236046, 9.2958], [3.08131, 3.269724, 8.674749], [1.845874, 5.331595, 8.15952], [3.098864, -0.005313, 7.579122], [1.845874, 1.973369, 6.862828], [3.079558, 4.175417, 6.37909], [1.845874, 6.177426, 5.914333], [3.09117, 2.482572, 4.825693], [5.535275, 4.956609, 14.381369], [6.763856, 1.277736, 15.43149], [5.535275, 3.267608, 15.925713], [6.7651, 5.387925, 16.420679], [5.535275, 7.388162, 17.064746], [6.764477, 2.067927, 17.681919], [5.535275, 4.145238, 18.195935], [6.7648, 6.174698, 18.795278], [3.076251, 0.830128, 0.329923], [4.30626, 2.915812, 0.885795], [3.075205, 4.953888, 1.477285], [4.304434, 6.982471, 2.083102], [3.075432, 1.677831, 2.591588], [4.310759, 3.747741, 3.203832], [3.073823, 5.738313, 3.862978], [4.305474, 0.480943, 4.361776], [4.304738, 6.945779, 13.896871], [5.535275, 1.67794, 13.38724], [4.306087, 3.680274, 12.753854], [5.535275, 5.740171, 12.13511], [4.304073, 0.432629, 11.616854], [5.535275, 2.462463, 11.019204], [4.309484, 4.499323, 10.432007], [5.535275, 6.582154, 9.868032], [4.304104, 1.241914, 9.278356], [5.535275, 3.265872, 8.671657], [4.310155, 5.326507, 8.159536], [5.535275, 0.021169, 7.555137], [4.31972, 2.015202, 6.885071], [5.535275, 4.155301, 6.395657], [4.309678, 6.15825, 5.905475], [5.535275, 2.473203, 4.845575], [0.616393, 4.952946, 14.381563], [1.845874, 1.277988, 15.431371], [0.615782, 3.265732, 15.927354], [1.845874, 5.387019, 16.420686], [0.616293, 7.388201, 17.060727], [1.845874, 2.067684, 17.682247], [0.615632, 4.143718, 18.197323], [1.845874, 6.173691, 18.793517], [5.535275, 0.830176, 0.333799], [6.76429, 2.915812, 0.885795], [5.535275, 4.954892, 1.478692], [6.766116, 6.982471, 2.083102], [5.535275, 1.679444, 2.596769], [6.75979, 3.747741, 3.203832], [5.535275, 5.743259, 3.856967], [6.765075, 0.480943, 4.361776], [6.765811, 6.945779, 13.896871], [0.615726, 1.679765, 13.388772], [6.764462, 3.680274, 12.753854], [0.616425, 5.738425, 12.138174], [6.766477, 0.432629, 11.616854], [0.615887, 2.46418, 11.019413], [6.761066, 4.499323, 10.432007], [0.616823, 6.57312, 9.87607], [6.766446, 1.241914, 9.278356], [0.610438, 3.269724, 8.674749], [6.760394, 5.326507, 8.159536], [0.592884, -0.005313, 7.579122], [6.75083, 2.015202, 6.885071], [0.612191, 4.175417, 6.37909], [6.760871, 6.15825, 5.905475], [0.600578, 2.482572, 4.825693]]}}, {"cell": "Σ9(221) tilt boundary with one Zn", "site": "in place of one Ni, 0.1 Å from site 4, with like sites only 2.46 Å apart, 11 neighbours at 2.43–2.55 Å and the next at 3.37", "energy_from_the_grain_eV": -0.039, "dft_version": "0.2.0", "k_mesh": [5, 5, 2], "energy_eV": -558619.2948653756, "stress_GPa": [[0.9237, -0.0, -0.0], [-0.0, -0.7641, 0.0439], [-0.0, 0.0439, -0.7205]], "total_site_moment_bohr_magnetons": 74.55, "start_made_by": "relaxation in the learned potential PET-OMat", "start_angstrom": {"symbols": ["Ni", "Ni", "Ni", "Ni", "Ni", "Ni", "Ni", "Ni", "Ni", "Ni", "Ni", "Ni", "Ni", "Ni", "Ni", "Ni", "Ni", "Ni", "Ni", "Ni", "Ni", "Ni", "Ni", "Ni", "Ni", "Ni", "Ni", "Ni", "Ni", "Ni", "Ni", "Ni", "Ni", "Ni", "Ni", "Ni", "Ni", "Ni", "Ni", "Ni", "Ni", "Ni", "Ni", "Ni", "Ni", "Ni", "Ni", "Ni", "Ni", "Ni", "Ni", "Ni", "Ni", "Ni", "Ni", "Ni", "Ni", "Ni", "Ni", "Zn", "Ni", "Ni", "Ni", "Ni", "Ni", "Ni", "Ni", "Ni", "Ni", "Ni", "Ni", "Ni", "Ni", "Ni", "Ni", "Ni", "Ni", "Ni", "Ni", "Ni", "Ni", "Ni", "Ni", "Ni", "Ni", "Ni", "Ni", "Ni", "Ni", "Ni", "Ni", "Ni", "Ni", "Ni", "Ni", "Ni"], "cell": [[7.378801, 0.0, 0.0], [0.0, 7.378801, 0.0], [0.0, 0.0, 19.057389]], "positions": [[3.074937, 4.960372, 14.380686], [4.306154, 1.280165, 15.433213], [3.075266, 3.267302, 15.925332], [4.305041, 5.384555, 16.425381], [3.076205, 7.386055, 17.063423], [4.305441, 2.066677, 17.683043], [3.075593, 4.139039, 18.200899], [4.305612, 6.171047, 18.796764], [0.616044, 0.828973, 0.332435], [1.845874, 2.907951, 0.891543], [0.61595, 4.945513, 1.478486], [1.845874, 6.981743, 2.073326], [0.615641, 1.6693, 2.603472], [1.845874, 3.728466, 3.214798], [0.620394, 5.739356, 3.829894], [1.845874, 0.466087, 4.36818], [1.845874, 6.951021, 13.894409], [3.075056, 1.684387, 13.389335], [1.845874, 3.687454, 12.749304], [3.076921, 5.749478, 12.133973], [1.845874, 0.439308, 11.611269], [3.073136, 2.472279, 11.022989], [1.845874, 4.513424, 10.42703], [3.078032, 6.590739, 9.860801], [1.845874, 1.243211, 9.267667], [3.068702, 3.273112, 8.688528], [1.845874, 5.354951, 8.15837], [3.063546, 0.026257, 7.519725], [1.845874, 2.027418, 6.896102], [3.062767, 4.142272, 6.41127], [1.845874, 6.119482, 5.888585], [3.075243, 2.459091, 4.851013], [5.535275, 4.960441, 14.38358], [6.764395, 1.280165, 15.433213], [5.535275, 3.268614, 15.928108], [6.765508, 5.384555, 16.425381], [5.535275, 7.385973, 17.063488], [6.765108, 2.066677, 17.683043], [5.535275, 4.139377, 18.202131], [6.764938, 6.171047, 18.796764], [3.075705, 0.828973, 0.332435], [4.305749, 2.908439, 0.892923], [3.075799, 4.945513, 1.478486], [4.305921, 6.981113, 2.07548], [3.076108, 1.6693, 2.603472], [4.305742, 3.72953, 3.218869], [3.071355, 5.739356, 3.829894], [4.30481, 0.463265, 4.369182], [4.304364, 6.951775, 13.89944], [5.535275, 1.682089, 13.386345], [4.305616, 3.685342, 12.755388], [5.535275, 5.744774, 12.145769], [4.305836, 0.438907, 11.614527], [5.535275, 2.47029, 11.018386], [4.305635, 4.50787, 10.429504], [5.535275, 6.581804, 9.875983], [4.298575, 1.246913, 9.283006], [5.535275, 3.273984, 8.68828], [4.298822, 5.338862, 8.158928], [5.535275, 0.048131, 7.475353], [4.28899, 2.077622, 6.90854], [5.535275, 4.144083, 6.412551], [4.2919, 6.088339, 5.869688], [5.535275, 2.45508, 4.857119], [0.616812, 4.960372, 14.380686], [1.845874, 1.276722, 15.433036], [0.616482, 3.267302, 15.925332], [1.845874, 5.38565, 16.423368], [0.615544, 7.386055, 17.063423], [1.845874, 2.066115, 17.682153], [0.616156, 4.139039, 18.200899], [1.845874, 6.170566, 18.795408], [5.535275, 0.829372, 0.333552], [6.7648, 2.908439, 0.892923], [5.535275, 4.945609, 1.47913], [6.764629, 6.981113, 2.07548], [5.535275, 1.669635, 2.606417], [6.764808, 3.72953, 3.218869], [5.535275, 5.736816, 3.834759], [6.76574, 0.463265, 4.369182], [6.766186, 6.951775, 13.89944], [0.616692, 1.684387, 13.389335], [6.764933, 3.685342, 12.755388], [0.614828, 5.749478, 12.133973], [6.764713, 0.438907, 11.614527], [0.618613, 2.472279, 11.022989], [6.764915, 4.50787, 10.429504], [0.613716, 6.590739, 9.860801], [6.771975, 1.246913, 9.283006], [0.623047, 3.273112, 8.688528], [6.771728, 5.338862, 8.158928], [0.628203, 0.026257, 7.519725], [6.78156, 2.077622, 6.90854], [0.628982, 4.142272, 6.41127], [6.778649, 6.088339, 5.869688], [0.616506, 2.459091, 4.851013]]}, "relaxed_by_dft_angstrom": {"symbols": ["Ni", "Ni", "Ni", "Ni", "Ni", "Ni", "Ni", "Ni", "Ni", "Ni", "Ni", "Ni", "Ni", "Ni", "Ni", "Ni", "Ni", "Ni", "Ni", "Ni", "Ni", "Ni", "Ni", "Ni", "Ni", "Ni", "Ni", "Ni", "Ni", "Ni", "Ni", "Ni", "Ni", "Ni", "Ni", "Ni", "Ni", "Ni", "Ni", "Ni", "Ni", "Ni", "Ni", "Ni", "Ni", "Ni", "Ni", "Ni", "Ni", "Ni", "Ni", "Ni", "Ni", "Ni", "Ni", "Ni", "Ni", "Ni", "Ni", "Zn", "Ni", "Ni", "Ni", "Ni", "Ni", "Ni", "Ni", "Ni", "Ni", "Ni", "Ni", "Ni", "Ni", "Ni", "Ni", "Ni", "Ni", "Ni", "Ni", "Ni", "Ni", "Ni", "Ni", "Ni", "Ni", "Ni", "Ni", "Ni", "Ni", "Ni", "Ni", "Ni", "Ni", "Ni", "Ni", "Ni"], "cell": [[7.378801, 0.0, 0.0], [0.0, 7.378801, 0.0], [0.0, 0.0, 19.057389]], "positions": [[3.074937, 4.960372, 14.380686], [4.306154, 1.280165, 15.433213], [3.075266, 3.267302, 15.925332], [4.305041, 5.384555, 16.425381], [3.076205, 7.386055, 17.063423], [4.305441, 2.066677, 17.683043], [3.075593, 4.139039, 18.200899], [4.305612, 6.171047, 18.796764], [0.616044, 0.828973, 0.332435], [1.845874, 2.907951, 0.891543], [0.61595, 4.945513, 1.478486], [1.845874, 6.981743, 2.073326], [0.615641, 1.6693, 2.603472], [1.845874, 3.728466, 3.214798], [0.620394, 5.739356, 3.829894], [1.845874, 0.466087, 4.36818], [1.845874, 6.951021, 13.894409], [3.075056, 1.684387, 13.389335], [1.845874, 3.687454, 12.749304], [3.076921, 5.749478, 12.133973], [1.845874, 0.439308, 11.611269], [3.073136, 2.472279, 11.022989], [1.845874, 4.513424, 10.42703], [3.078032, 6.590739, 9.860801], [1.845874, 1.243211, 9.267667], [3.068702, 3.273112, 8.688528], [1.845874, 5.354951, 8.15837], [3.063546, 0.026257, 7.519725], [1.845874, 2.027418, 6.896102], [3.062767, 4.142272, 6.41127], [1.845874, 6.119482, 5.888585], [3.075243, 2.459091, 4.851013], [5.535275, 4.960441, 14.38358], [6.764395, 1.280165, 15.433213], [5.535275, 3.268614, 15.928108], [6.765508, 5.384555, 16.425381], [5.535275, 7.385973, 17.063488], [6.765108, 2.066677, 17.683043], [5.535275, 4.139377, 18.202131], [6.764938, 6.171047, 18.796764], [3.075705, 0.828973, 0.332435], [4.305749, 2.908439, 0.892923], [3.075799, 4.945513, 1.478486], [4.305921, 6.981113, 2.07548], [3.076108, 1.6693, 2.603472], [4.305742, 3.72953, 3.218869], [3.071355, 5.739356, 3.829894], [4.30481, 0.463265, 4.369182], [4.304364, 6.951775, 13.89944], [5.535275, 1.682089, 13.386345], [4.305616, 3.685342, 12.755388], [5.535275, 5.744774, 12.145769], [4.305836, 0.438907, 11.614527], [5.535275, 2.47029, 11.018386], [4.305635, 4.50787, 10.429504], [5.535275, 6.581804, 9.875983], [4.298575, 1.246913, 9.283006], [5.535275, 3.273984, 8.68828], [4.298822, 5.338862, 8.158928], [5.535275, 0.048131, 7.475353], [4.28899, 2.077622, 6.90854], [5.535275, 4.144083, 6.412551], [4.2919, 6.088339, 5.869688], [5.535275, 2.45508, 4.857119], [0.616812, 4.960372, 14.380686], [1.845874, 1.276722, 15.433036], [0.616482, 3.267302, 15.925332], [1.845874, 5.38565, 16.423368], [0.615544, 7.386055, 17.063423], [1.845874, 2.066115, 17.682153], [0.616156, 4.139039, 18.200899], [1.845874, 6.170566, 18.795408], [5.535275, 0.829372, 0.333552], [6.7648, 2.908439, 0.892923], [5.535275, 4.945609, 1.47913], [6.764629, 6.981113, 2.07548], [5.535275, 1.669635, 2.606417], [6.764808, 3.72953, 3.218869], [5.535275, 5.736816, 3.834759], [6.76574, 0.463265, 4.369182], [6.766186, 6.951775, 13.89944], [0.616692, 1.684387, 13.389335], [6.764933, 3.685342, 12.755388], [0.614828, 5.749478, 12.133973], [6.764713, 0.438907, 11.614527], [0.618613, 2.472279, 11.022989], [6.764915, 4.50787, 10.429504], [0.613716, 6.590739, 9.860801], [6.771975, 1.246913, 9.283006], [0.623047, 3.273112, 8.688528], [6.771728, 5.338862, 8.158928], [0.628203, 0.026257, 7.519725], [6.78156, 2.077622, 6.90854], [0.628982, 4.142272, 6.41127], [6.778649, 6.088339, 5.869688], [0.616506, 2.459091, 4.851013]]}}, {"cell": "clean Σ5(100) twist boundary", "dft_version": "0.2.0", "k_mesh": [4, 4, 2], "energy_eV": -584519.1276178955, "stress_GPa": [[1.8382, 0.0, -0.0], [0.0, 1.8382, -0.0], [-0.0, -0.0, 0.2944]], "total_site_moment_bohr_magnetons": 81.76, "start_made_by": "relaxation in the learned potential PET-OMat", "start_angstrom": {"symbols": ["Ni", "Ni", "Ni", "Ni", "Ni", "Ni", "Ni", "Ni", "Ni", "Ni", "Ni", "Ni", "Ni", "Ni", "Ni", "Ni", "Ni", "Ni", "Ni", "Ni", "Ni", "Ni", "Ni", "Ni", "Ni", "Ni", "Ni", "Ni", "Ni", "Ni", "Ni", "Ni", "Ni", "Ni", "Ni", "Ni", "Ni", "Ni", "Ni", "Ni", "Ni", "Ni", "Ni", "Ni", "Ni", "Ni", "Ni", "Ni", "Ni", "Ni", "Ni", "Ni", "Ni", "Ni", "Ni", "Ni", "Ni", "Ni", "Ni", "Ni", "Ni", "Ni", "Ni", "Ni", "Ni", "Ni", "Ni", "Ni", "Ni", "Ni", "Ni", "Ni", "Ni", "Ni", "Ni", "Ni", "Ni", "Ni", "Ni", "Ni", "Ni", "Ni", "Ni", "Ni", "Ni", "Ni", "Ni", "Ni", "Ni", "Ni", "Ni", "Ni", "Ni", "Ni", "Ni", "Ni", "Ni", "Ni", "Ni", "Ni"], "cell": [[7.378801, -2.4596, 0.0], [2.4596, 7.378801, 0.0], [0.0, 0.0, 17.910358]], "positions": [[7.440753, 2.481685, 14.490384], [2.401467, 2.464454, 14.490384], [2.470125, 4.872627, 14.490384], [4.92111, 2.47307, 14.270208], [7.372094, 0.073512, 14.490384], [8.627154, 3.716359, 16.165516], [3.704799, 3.686226, 16.165516], [6.13742, 1.259913, 16.165516], [1.215066, 1.22978, 16.165516], [8.61051, 1.243269, 16.227133], [7.38071, -2.446131, 0.010575], [7.368825, 0.003515, 0.010575], [7.370756, 2.484954, 0.010575], [2.471463, 2.461185, 0.010575], [2.473394, 4.942624, 0.010575], [1.215066, 1.22978, 1.765991], [8.61051, 1.243269, 1.704374], [8.627154, 3.716359, 1.765991], [3.704799, 3.686226, 1.765991], [6.13742, 1.259913, 1.765991], [2.401467, 2.464454, 3.441123], [2.470125, 4.872627, 3.441123], [7.38071, -2.446131, 3.661299], [7.372094, 0.073512, 3.441123], [7.440753, 2.481685, 3.441123], [2.750388, 5.713415, 12.396301], [7.091832, -0.767276, 12.396301], [6.599965, 2.761948, 12.396301], [8.61051, 1.243269, 12.616478], [3.242254, 2.184191, 12.396301], [6.909568, 1.00253, 10.72117], [1.472448, 2.001927, 10.72117], [8.369771, 2.944212, 10.72117], [2.932652, 3.943609, 10.72117], [7.38071, -2.446131, 10.659552], [8.61051, 1.243269, 8.965753], [3.184296, 2.223574, 8.965753], [2.711005, 5.655456, 8.965753], [7.131214, -0.709317, 8.965753], [6.657924, 2.722565, 8.965753], [2.932652, 3.943609, 7.210337], [4.92111, 2.47307, 7.271954], [6.909568, 1.00253, 7.210337], [1.472448, 2.001927, 7.210337], [8.369771, 2.944212, 7.210337], [7.091832, -0.767276, 5.535205], [6.599965, 2.761948, 5.535205], [8.61051, 1.243269, 5.315029], [3.242254, 2.184191, 5.535205], [2.750388, 5.713415, 5.535205], [2.521552, 0.022085, 14.490384], [7.320667, 4.924054, 14.490384], [4.929725, -0.046574, 14.490384], [7.38071, -2.446131, 14.270208], [4.912494, 4.992713, 14.490384], [3.707953, 1.256759, 16.165516], [6.164399, -1.232974, 16.165516], [3.67782, 6.179113, 16.165516], [6.134266, 3.68938, 16.165516], [3.69131, -1.216331, 16.227133], [4.92111, 2.47307, 0.010575], [4.909225, 4.922716, 0.010575], [2.451556, 0.025354, 0.010575], [7.390664, 4.920785, 0.010575], [4.932995, 0.023423, 0.010575], [6.134266, 3.68938, 1.765991], [3.69131, -1.216331, 1.704374], [3.707953, 1.256759, 1.765991], [6.164399, -1.232974, 1.765991], [3.67782, 6.179113, 1.765991], [7.320667, 4.924054, 3.441123], [4.929725, -0.046574, 3.441123], [4.92111, 2.47307, 3.661299], [4.912494, 4.992713, 3.441123], [2.521552, 0.022085, 3.441123], [5.209988, 0.794214, 12.396301], [4.632232, 4.151925, 12.396301], [1.680764, 0.302347, 12.396301], [3.69131, -1.216331, 12.616478], [8.161455, 4.643792, 12.396301], [4.449968, 5.921731, 10.72117], [6.391649, 4.461528, 10.72117], [3.450571, 0.484611, 10.72117], [5.392252, -0.975592, 10.72117], [4.92111, 2.47307, 10.659552], [3.69131, -1.216331, 8.965753], [8.103496, 4.683174, 8.965753], [5.170605, 0.736255, 8.965753], [4.671614, 4.209884, 8.965753], [1.738723, 0.262965, 8.965753], [5.392252, -0.975592, 7.210337], [7.38071, -2.446131, 7.271954], [4.449968, 5.921731, 7.210337], [6.391649, 4.461528, 7.210337], [3.450571, 0.484611, 7.210337], [4.632232, 4.151925, 5.535205], [1.680764, 0.302347, 5.535205], [3.69131, -1.216331, 5.315029], [8.161455, 4.643792, 5.535205], [5.209988, 0.794214, 5.535205]]}, "relaxed_by_dft_angstrom": {"symbols": ["Ni", "Ni", "Ni", "Ni", "Ni", "Ni", "Ni", "Ni", "Ni", "Ni", "Ni", "Ni", "Ni", "Ni", "Ni", "Ni", "Ni", "Ni", "Ni", "Ni", "Ni", "Ni", "Ni", "Ni", "Ni", "Ni", "Ni", "Ni", "Ni", "Ni", "Ni", "Ni", "Ni", "Ni", "Ni", "Ni", "Ni", "Ni", "Ni", "Ni", "Ni", "Ni", "Ni", "Ni", "Ni", "Ni", "Ni", "Ni", "Ni", "Ni", "Ni", "Ni", "Ni", "Ni", "Ni", "Ni", "Ni", "Ni", "Ni", "Ni", "Ni", "Ni", "Ni", "Ni", "Ni", "Ni", "Ni", "Ni", "Ni", "Ni", "Ni", "Ni", "Ni", "Ni", "Ni", "Ni", "Ni", "Ni", "Ni", "Ni", "Ni", "Ni", "Ni", "Ni", "Ni", "Ni", "Ni", "Ni", "Ni", "Ni", "Ni", "Ni", "Ni", "Ni", "Ni", "Ni", "Ni", "Ni", "Ni", "Ni"], "cell": [[7.378801, -2.4596, 0.0], [2.4596, 7.378801, 0.0], [0.0, 0.0, 17.910358]], "positions": [[7.438631, 2.476388, 14.48722], [2.403589, 2.469751, 14.48722], [2.464828, 4.874749, 14.48722], [4.92111, 2.47307, 14.270593], [7.377391, 0.07139, 14.48722], [8.626785, 3.713868, 16.164908], [3.702307, 3.686595, 16.164908], [6.139912, 1.259544, 16.164908], [1.215434, 1.232271, 16.164908], [8.61051, 1.24327, 16.226609], [7.38071, -2.446131, 0.010574], [7.368129, 0.004478, 0.010574], [7.371718, 2.485651, 0.010574], [2.470501, 2.460488, 0.010574], [2.474091, 4.941661, 0.010574], [1.215434, 1.232271, 1.766598], [8.61051, 1.24327, 1.704898], [8.626785, 3.713868, 1.766598], [3.702307, 3.686595, 1.766598], [6.139912, 1.259544, 1.766598], [2.403589, 2.469751, 3.444287], [2.464828, 4.874749, 3.444287], [7.38071, -2.446131, 3.660914], [7.377391, 0.07139, 3.444287], [7.438631, 2.476388, 3.444287], [2.744877, 5.714895, 12.399466], [7.097343, -0.768756, 12.399466], [6.598485, 2.756437, 12.399466], [8.61051, 1.24327, 12.616093], [3.243735, 2.189702, 12.399466], [6.907353, 1.003731, 10.721777], [1.471248, 1.999712, 10.721777], [8.370971, 2.946427, 10.721777], [2.934866, 3.942408, 10.721777], [7.38071, -2.446131, 10.660077], [8.61051, 1.24327, 8.965753], [3.184647, 2.222439, 8.965753], [2.71214, 5.655807, 8.965753], [7.13008, -0.709668, 8.965753], [6.657572, 2.7237, 8.965753], [2.934866, 3.942408, 7.209729], [4.92111, 2.47307, 7.27143], [6.907353, 1.003731, 7.209729], [1.471248, 1.999712, 7.209729], [8.370971, 2.946427, 7.209729], [7.097343, -0.768756, 5.532041], [6.598485, 2.756437, 5.532041], [8.61051, 1.24327, 5.315414], [3.243735, 2.189702, 5.532041], [2.744877, 5.714895, 5.532041], [2.51943, 0.016788, 14.48722], [7.322789, 4.929351, 14.48722], [4.924429, -0.044452, 14.48722], [7.38071, -2.446131, 14.270593], [4.917791, 4.990591, 14.48722], [3.707585, 1.254267, 16.164908], [6.161908, -1.232606, 16.164908], [3.680312, 6.178745, 16.164908], [6.134635, 3.691872, 16.164908], [3.69131, -1.216331, 16.226609], [4.92111, 2.47307, 0.010574], [4.908528, 4.923678, 0.010574], [2.452518, 0.026051, 0.010574], [7.389702, 4.920088, 0.010574], [4.933691, 0.022461, 0.010574], [6.134635, 3.691872, 1.766598], [3.69131, -1.216331, 1.704898], [3.707585, 1.254267, 1.766598], [6.161908, -1.232606, 1.766598], [3.680312, 6.178745, 1.766598], [7.322789, 4.929351, 3.444287], [4.924429, -0.044452, 3.444287], [4.92111, 2.47307, 3.660914], [4.917791, 4.990591, 3.444287], [2.51943, 0.016788, 3.444287], [5.204477, 0.795695, 12.399466], [4.637742, 4.150444, 12.399466], [1.679284, 0.296837, 12.399466], [3.69131, -1.216331, 12.616093], [8.162935, 4.649302, 12.399466], [4.447753, 5.922931, 10.721777], [6.390448, 4.459313, 10.721777], [3.451771, 0.486826, 10.721777], [5.394467, -0.976792, 10.721777], [4.92111, 2.47307, 10.660077], [3.69131, -1.216331, 8.965753], [8.103848, 4.68204, 8.965753], [5.17174, 0.736607, 8.965753], [4.670479, 4.209532, 8.965753], [1.738372, 0.264099, 8.965753], [5.394467, -0.976792, 7.209729], [7.38071, -2.446131, 7.27143], [4.447753, 5.922931, 7.209729], [6.390448, 4.459313, 7.209729], [3.451771, 0.486826, 7.209729], [4.637742, 4.150444, 5.532041], [1.679284, 0.296837, 5.532041], [3.69131, -1.216331, 5.315414], [8.162935, 4.649302, 5.532041], [5.204477, 0.795695, 5.532041]]}}, {"cell": "Σ5(100) twist boundary with one Zn", "site": "in place of one Ni, 0.0 Å from site 2, 12 neighbours at 2.55–2.58 Å and the next at 3.43", "energy_from_the_grain_eV": -0.26, "dft_version": "0.2.0", "k_mesh": [4, 4, 2], "energy_eV": -582000.1343101593, "stress_GPa": [[1.465, -0.0, -0.0], [-0.0, 1.465, 0.0], [-0.0, 0.0, -0.0821]], "total_site_moment_bohr_magnetons": 80.01, "start_made_by": "relaxation in the learned potential PET-OMat", "start_angstrom": {"symbols": ["Ni", "Ni", "Ni", "Zn", "Ni", "Ni", "Ni", "Ni", "Ni", "Ni", "Ni", "Ni", "Ni", "Ni", "Ni", "Ni", "Ni", "Ni", "Ni", "Ni", "Ni", "Ni", "Ni", "Ni", "Ni", "Ni", "Ni", "Ni", "Ni", "Ni", "Ni", "Ni", "Ni", "Ni", "Ni", "Ni", "Ni", "Ni", "Ni", "Ni", "Ni", "Ni", "Ni", "Ni", "Ni", "Ni", "Ni", "Ni", "Ni", "Ni", "Ni", "Ni", "Ni", "Ni", "Ni", "Ni", "Ni", "Ni", "Ni", "Ni", "Ni", "Ni", "Ni", "Ni", "Ni", "Ni", "Ni", "Ni", "Ni", "Ni", "Ni", "Ni", "Ni", "Ni", "Ni", "Ni", "Ni", "Ni", "Ni", "Ni", "Ni", "Ni", "Ni", "Ni", "Ni", "Ni", "Ni", "Ni", "Ni", "Ni", "Ni", "Ni", "Ni", "Ni", "Ni", "Ni", "Ni", "Ni", "Ni", "Ni"], "cell": [[7.378801, -2.4596, 0.0], [2.4596, 7.378801, 0.0], [0.0, 0.0, 17.910358]], "positions": [[7.471357, 2.482324, 14.486605], [2.372297, 2.470753, 14.486605], [2.480163, 4.875779, 14.4933], [4.921827, 2.476538, 14.27645], [7.363489, 0.077297, 14.4933], [8.632049, 3.715278, 16.176649], [3.696563, 3.698692, 16.183284], [6.14709, 1.254384, 16.183284], [1.211604, 1.237798, 16.176649], [8.611227, 1.246738, 16.237377], [7.381427, -2.442662, 0.0237], [7.372494, 0.003818, 0.02517], [7.372533, 2.489234, 0.021057], [2.471121, 2.463842, 0.021057], [2.471161, 4.949258, 0.02517], [1.215772, 1.236206, 1.777315], [8.611227, 1.246738, 1.714519], [8.627881, 3.71687, 1.777315], [3.703133, 3.689641, 1.773952], [6.140521, 1.263435, 1.773952], [2.404583, 2.473477, 3.451207], [2.466567, 4.877549, 3.451009], [7.381427, -2.442662, 3.66992], [7.377086, 0.075527, 3.451009], [7.439071, 2.4796, 3.451207], [2.743271, 5.717942, 12.402009], [7.100383, -0.764865, 12.402009], [6.611626, 2.752199, 12.38687], [8.611227, 1.246738, 12.614314], [3.232028, 2.200878, 12.38687], [6.909073, 1.005596, 10.720594], [1.466188, 2.000894, 10.717456], [8.377466, 2.952182, 10.717456], [2.93458, 3.947481, 10.720594], [7.381427, -2.442662, 10.662001], [8.611227, 1.246738, 8.965383], [3.18499, 2.225397, 8.967721], [2.71167, 5.659773, 8.96549], [7.131984, -0.706696, 8.96549], [6.658663, 2.727679, 8.967721], [2.935224, 3.945578, 7.212509], [4.921827, 2.476538, 7.275014], [6.908428, 1.007498, 7.212509], [1.47269, 2.002827, 7.212772], [8.370964, 2.950249, 7.212772], [7.098533, -0.765018, 5.53678], [6.598783, 2.760411, 5.536773], [8.611227, 1.246738, 5.320662], [3.244872, 2.192666, 5.536773], [2.745121, 5.718094, 5.53678], [2.522586, 0.034875, 14.4933], [7.321068, 4.918202, 14.4933], [4.927613, -0.072992, 14.486605], [7.381427, -2.442662, 14.27708], [4.916042, 5.026068, 14.486605], [3.699674, 1.251275, 16.183284], [6.160566, -1.233685, 16.176649], [3.683088, 6.186761, 16.176649], [6.143981, 3.701802, 16.183284], [3.692027, -1.212862, 16.237377], [4.921827, 2.476538, 0.015701], [4.909131, 4.927244, 0.021057], [2.449106, 0.025872, 0.02517], [7.394548, 4.927204, 0.02517], [4.934522, 0.025833, 0.021057], [6.13493, 3.695232, 1.773952], [3.692027, -1.212862, 1.714519], [3.708725, 1.257845, 1.773952], [6.162158, -1.229517, 1.777315], [3.681496, 6.182593, 1.777315], [7.322838, 4.931799, 3.451009], [4.924889, -0.040706, 3.451207], [4.921827, 2.476538, 3.667417], [4.918765, 4.993782, 3.451207], [2.520816, 0.021278, 3.451009], [5.197487, 0.78674, 12.38687], [4.646166, 4.166337, 12.38687], [1.680423, 0.297983, 12.402009], [3.692027, -1.212862, 12.614314], [8.16323, 4.655093, 12.402009], [4.446184, 5.932177, 10.717456], [6.392769, 4.463784, 10.720594], [3.450883, 0.489292, 10.720594], [5.397471, -0.9791, 10.717456], [4.921827, 2.476538, 10.659544], [3.692027, -1.212862, 8.965383], [8.105063, 4.686696, 8.96549], [5.172968, 0.739703, 8.967721], [4.670686, 4.213374, 8.967721], [1.738592, 0.26638, 8.96549], [5.395538, -0.972599, 7.212772], [7.381427, -2.442662, 7.272328], [4.448117, 5.925675, 7.212772], [6.390867, 4.46314, 7.212509], [3.452786, 0.489937, 7.212509], [4.637954, 4.153493, 5.536773], [1.68027, 0.299833, 5.53678], [3.692027, -1.212862, 5.320662], [8.163383, 4.653243, 5.53678], [5.2057, 0.799583, 5.536773]]}, "relaxed_by_dft_angstrom": {"symbols": ["Ni", "Ni", "Ni", "Zn", "Ni", "Ni", "Ni", "Ni", "Ni", "Ni", "Ni", "Ni", "Ni", "Ni", "Ni", "Ni", "Ni", "Ni", "Ni", "Ni", "Ni", "Ni", "Ni", "Ni", "Ni", "Ni", "Ni", "Ni", "Ni", "Ni", "Ni", "Ni", "Ni", "Ni", "Ni", "Ni", "Ni", "Ni", "Ni", "Ni", "Ni", "Ni", "Ni", "Ni", "Ni", "Ni", "Ni", "Ni", "Ni", "Ni", "Ni", "Ni", "Ni", "Ni", "Ni", "Ni", "Ni", "Ni", "Ni", "Ni", "Ni", "Ni", "Ni", "Ni", "Ni", "Ni", "Ni", "Ni", "Ni", "Ni", "Ni", "Ni", "Ni", "Ni", "Ni", "Ni", "Ni", "Ni", "Ni", "Ni", "Ni", "Ni", "Ni", "Ni", "Ni", "Ni", "Ni", "Ni", "Ni", "Ni", "Ni", "Ni", "Ni", "Ni", "Ni", "Ni", "Ni", "Ni", "Ni", "Ni"], "cell": [[7.378801, -2.4596, 0.0], [2.4596, 7.378801, 0.0], [0.0, 0.0, 17.910358]], "positions": [[7.471357, 2.482324, 14.486605], [2.372297, 2.470753, 14.486605], [2.480164, 4.875779, 14.4933], [4.921827, 2.476538, 14.27645], [7.36349, 0.077297, 14.4933], [8.63205, 3.715278, 16.176649], [3.696563, 3.698692, 16.183284], [6.14709, 1.254384, 16.183284], [1.211604, 1.237799, 16.176649], [8.611227, 1.246738, 16.237377], [7.381427, -2.442662, 0.0237], [7.372493, 0.003818, 0.02517], [7.372533, 2.489234, 0.021057], [2.471121, 2.463842, 0.021057], [2.471161, 4.949259, 0.02517], [1.215772, 1.236207, 1.777315], [8.611227, 1.246738, 1.714519], [8.627882, 3.71687, 1.777315], [3.703133, 3.689641, 1.773952], [6.140521, 1.263435, 1.773952], [2.404583, 2.473476, 3.451207], [2.466567, 4.877549, 3.451009], [7.381427, -2.442662, 3.66992], [7.377087, 0.075527, 3.451009], [7.439071, 2.4796, 3.451207], [2.743271, 5.717942, 12.402009], [7.100382, -0.764865, 12.402009], [6.611626, 2.752199, 12.38687], [8.611227, 1.246738, 12.614314], [3.232028, 2.200878, 12.38687], [6.909073, 1.005595, 10.720594], [1.466188, 2.000894, 10.717456], [8.377466, 2.952182, 10.717456], [2.934581, 3.947481, 10.720594], [7.381427, -2.442662, 10.662001], [8.611227, 1.246738, 8.965383], [3.184991, 2.225397, 8.967721], [2.711669, 5.659773, 8.96549], [7.131984, -0.706697, 8.96549], [6.658663, 2.727679, 8.967721], [2.935225, 3.945578, 7.212509], [4.921827, 2.476538, 7.275014], [6.908429, 1.007498, 7.212509], [1.47269, 2.002827, 7.212772], [8.370964, 2.950249, 7.212772], [7.098532, -0.765018, 5.53678], [6.598782, 2.760411, 5.536773], [8.611227, 1.246738, 5.320662], [3.244872, 2.192665, 5.536773], [2.745121, 5.718094, 5.53678], [2.522586, 0.034875, 14.4933], [7.321068, 4.918201, 14.4933], [4.927612, -0.072992, 14.486605], [7.381427, -2.442662, 14.27708], [4.916041, 5.026068, 14.486605], [3.699673, 1.251275, 16.183284], [6.160566, -1.233685, 16.176649], [3.683087, 6.186761, 16.176649], [6.143981, 3.701802, 16.183284], [3.692027, -1.212862, 16.237377], [4.921827, 2.476538, 0.015701], [4.909131, 4.927244, 0.021057], [2.449106, 0.025872, 0.02517], [7.394547, 4.927204, 0.02517], [4.934523, 0.025832, 0.021057], [6.13493, 3.695232, 1.773952], [3.692027, -1.212862, 1.714519], [3.708724, 1.257844, 1.773952], [6.162158, -1.229517, 1.777315], [3.681495, 6.182593, 1.777315], [7.322838, 4.931798, 3.451009], [4.924889, -0.040706, 3.451207], [4.921827, 2.476538, 3.667417], [4.918765, 4.993782, 3.451207], [2.520816, 0.021278, 3.451009], [5.197487, 0.786739, 12.38687], [4.646166, 4.166337, 12.38687], [1.680423, 0.297983, 12.402009], [3.692027, -1.212862, 12.614314], [8.16323, 4.655094, 12.402009], [4.446183, 5.932177, 10.717456], [6.39277, 4.463784, 10.720594], [3.450884, 0.489292, 10.720594], [5.397471, -0.979101, 10.717456], [4.921827, 2.476538, 10.659544], [3.692027, -1.212862, 8.965383], [8.105062, 4.686696, 8.96549], [5.172968, 0.739702, 8.967721], [4.670686, 4.213374, 8.967721], [1.738592, 0.266381, 8.96549], [5.395538, -0.972599, 7.212772], [7.381427, -2.442662, 7.272328], [4.448116, 5.925675, 7.212772], [6.390867, 4.46314, 7.212509], [3.452787, 0.489936, 7.212509], [4.637954, 4.153493, 5.536773], [1.680271, 0.299833, 5.53678], [3.692027, -1.212862, 5.320662], [8.163383, 4.653244, 5.53678], [5.2057, 0.799583, 5.536773]]}}, {"cell": "Σ5(100) twist boundary with one Zn", "site": "in place of one Ni, 0.1 Å from site 1, with like sites only 2.27 Å apart, 10 neighbours at 2.31–2.59 Å and the next at 3.02", "energy_from_the_grain_eV": -0.184, "dft_version": "0.2.0", "k_mesh": [4, 4, 2], "energy_eV": -582000.0572802057, "stress_GPa": [[1.5047, -0.0198, -0.1259], [-0.0198, 1.4204, -0.1896], [-0.1259, -0.1896, -0.118]], "total_site_moment_bohr_magnetons": 80.03, "start_made_by": "relaxation in the learned potential PET-OMat", "start_angstrom": {"symbols": ["Ni", "Ni", "Ni", "Ni", "Ni", "Ni", "Ni", "Ni", "Ni", "Ni", "Ni", "Ni", "Ni", "Ni", "Ni", "Ni", "Ni", "Ni", "Ni", "Ni", "Ni", "Ni", "Ni", "Ni", "Ni", "Ni", "Zn", "Ni", "Ni", "Ni", "Ni", "Ni", "Ni", "Ni", "Ni", "Ni", "Ni", "Ni", "Ni", "Ni", "Ni", "Ni", "Ni", "Ni", "Ni", "Ni", "Ni", "Ni", "Ni", "Ni", "Ni", "Ni", "Ni", "Ni", "Ni", "Ni", "Ni", "Ni", "Ni", "Ni", "Ni", "Ni", "Ni", "Ni", "Ni", "Ni", "Ni", "Ni", "Ni", "Ni", "Ni", "Ni", "Ni", "Ni", "Ni", "Ni", "Ni", "Ni", "Ni", "Ni", "Ni", "Ni", "Ni", "Ni", "Ni", "Ni", "Ni", "Ni", "Ni", "Ni", "Ni", "Ni", "Ni", "Ni", "Ni", "Ni", "Ni", "Ni", "Ni", "Ni"], "cell": [[7.378801, -2.4596, 0.0], [2.4596, 7.378801, 0.0], [0.0, 0.0, 17.910358]], "positions": [[7.466443, 2.526904, 14.472977], [2.43338, 2.502281, 14.507156], [2.492049, 4.895379, 14.497995], [4.933815, 2.490907, 14.278863], [7.422612, 0.109958, 14.550563], [8.652138, 3.741972, 16.178332], [3.732863, 3.715024, 16.176444], [6.164891, 1.301368, 16.176361], [1.250071, 1.254673, 16.179366], [8.643618, 1.286937, 16.245656], [7.409816, -2.418999, 0.020059], [7.396032, 0.035659, 0.017063], [7.395178, 2.517359, 0.021758], [2.497251, 2.488619, 0.020784], [2.502387, 4.971614, 0.022493], [1.24045, 1.258384, 1.774284], [8.631913, 1.273306, 1.711302], [8.651142, 3.740618, 1.772696], [3.728706, 3.713947, 1.771519], [6.166027, 1.286989, 1.77671], [2.427338, 2.503111, 3.438574], [2.489192, 4.896642, 3.446539], [7.394471, -2.432596, 3.663418], [7.402067, 0.092746, 3.45003], [7.463371, 2.509419, 3.461169], [2.734343, 5.701527, 12.39489], [7.039808, -0.787731, 12.461837], [6.559071, 2.696873, 12.389716], [8.612205, 1.257299, 12.622777], [3.197068, 2.182606, 12.399025], [6.872983, 0.98392, 10.709289], [1.449938, 1.982726, 10.716854], [8.347426, 2.91557, 10.712455], [2.913017, 3.92633, 10.717474], [7.352572, -2.476278, 10.658711], [8.584403, 1.217558, 8.963672], [3.162648, 2.204307, 8.954877], [2.68914, 5.631731, 8.960146], [7.10444, -0.733463, 8.971262], [6.630467, 2.707636, 8.959562], [2.911868, 3.924161, 7.207862], [4.89425, 2.455959, 7.270504], [6.884892, 0.981616, 7.212475], [1.445496, 1.979796, 7.205954], [8.347318, 2.925976, 7.212579], [7.068957, -0.78241, 5.522079], [6.576487, 2.730005, 5.539456], [8.601029, 1.234235, 5.318592], [3.220297, 2.16583, 5.530658], [2.719861, 5.702434, 5.544018], [2.553676, 0.051227, 14.482358], [7.356627, 4.981223, 14.511888], [4.963002, -0.010238, 14.499636], [7.410856, -2.4506, 14.303851], [4.944243, 5.015222, 14.485815], [3.734263, 1.282765, 16.176514], [6.191126, -1.202545, 16.184508], [3.713203, 6.201304, 16.174572], [6.16157, 3.724982, 16.168671], [3.715632, -1.181964, 16.234465], [4.949218, 2.50409, 0.019978], [4.936286, 4.953329, 0.019633], [2.479294, 0.052859, 0.022072], [7.412835, 4.948942, 0.019319], [4.960041, 0.05326, 0.019405], [6.158537, 3.718101, 1.776747], [3.71376, -1.18668, 1.712927], [3.732896, 1.280579, 1.772567], [6.188287, -1.205211, 1.768254], [3.70691, 6.206194, 1.777876], [7.347737, 4.962441, 3.438231], [4.951201, -0.024036, 3.446909], [4.933831, 2.485516, 3.665208], [4.94175, 5.013349, 3.452176], [2.545946, 0.051125, 3.461021], [5.123875, 0.798793, 12.385457], [4.618691, 4.13278, 12.409065], [1.683349, 0.248909, 12.392406], [3.700765, -1.241422, 12.6175], [8.120433, 4.555673, 12.422723], [4.43213, 5.89859, 10.716882], [6.368088, 4.425856, 10.724605], [3.422209, 0.469607, 10.709161], [5.355003, -1.010436, 10.713959], [4.884044, 2.456795, 10.649868], [3.660416, -1.241017, 8.958504], [8.078472, 4.661236, 8.96546], [5.1473, 0.71307, 8.963287], [4.647157, 4.190647, 8.960719], [1.708778, 0.24622, 8.965329], [5.372287, -0.997838, 7.209863], [7.353367, -2.46174, 7.271288], [4.426714, 5.904347, 7.208811], [6.367751, 4.438631, 7.204826], [3.427012, 0.466679, 7.212009], [4.612445, 4.136418, 5.522979], [1.655899, 0.273919, 5.536712], [3.683708, -1.225205, 5.319777], [8.140879, 4.622971, 5.528807], [5.178006, 0.782678, 5.544319]]}, "relaxed_by_dft_angstrom": {"symbols": ["Ni", "Ni", "Ni", "Ni", "Ni", "Ni", "Ni", "Ni", "Ni", "Ni", "Ni", "Ni", "Ni", "Ni", "Ni", "Ni", "Ni", "Ni", "Ni", "Ni", "Ni", "Ni", "Ni", "Ni", "Ni", "Ni", "Zn", "Ni", "Ni", "Ni", "Ni", "Ni", "Ni", "Ni", "Ni", "Ni", "Ni", "Ni", "Ni", "Ni", "Ni", "Ni", "Ni", "Ni", "Ni", "Ni", "Ni", "Ni", "Ni", "Ni", "Ni", "Ni", "Ni", "Ni", "Ni", "Ni", "Ni", "Ni", "Ni", "Ni", "Ni", "Ni", "Ni", "Ni", "Ni", "Ni", "Ni", "Ni", "Ni", "Ni", "Ni", "Ni", "Ni", "Ni", "Ni", "Ni", "Ni", "Ni", "Ni", "Ni", "Ni", "Ni", "Ni", "Ni", "Ni", "Ni", "Ni", "Ni", "Ni", "Ni", "Ni", "Ni", "Ni", "Ni", "Ni", "Ni", "Ni", "Ni", "Ni", "Ni"], "cell": [[7.378801, -2.4596, 0.0], [2.4596, 7.378801, 0.0], [0.0, 0.0, 17.910358]], "positions": [[7.473159, 2.537801, 14.466475], [2.434503, 2.508364, 14.507578], [2.497797, 4.900068, 14.499407], [4.937501, 2.496357, 14.281433], [7.41902, 0.110402, 14.547746], [8.65533, 3.74476, 16.17667], [3.735243, 3.718439, 16.176338], [6.166416, 1.30677, 16.174036], [1.250702, 1.260798, 16.178308], [8.643864, 1.291393, 16.239993], [7.41259, -2.415137, 0.020064], [7.398706, 0.039829, 0.017149], [7.397446, 2.518934, 0.020622], [2.498375, 2.49241, 0.019665], [2.504276, 4.975621, 0.020422], [1.243385, 1.261832, 1.77427], [8.634745, 1.278742, 1.711081], [8.654544, 3.74357, 1.772947], [3.731393, 3.717101, 1.769491], [6.168814, 1.289991, 1.777538], [2.43094, 2.509463, 3.4366], [2.49536, 4.898858, 3.446573], [7.397195, -2.431253, 3.663203], [7.406411, 0.095498, 3.450612], [7.467994, 2.515652, 3.463518], [2.728905, 5.702196, 12.394077], [7.035947, -0.793733, 12.454571], [6.55496, 2.690156, 12.386502], [8.611299, 1.250467, 12.619159], [3.195033, 2.168198, 12.401727], [6.871528, 0.981275, 10.704539], [1.452403, 1.977093, 10.716929], [8.34563, 2.912984, 10.710605], [2.909924, 3.923665, 10.719987], [7.34848, -2.481379, 10.656756], [8.582598, 1.212797, 8.963152], [3.16201, 2.202182, 8.955486], [2.686576, 5.62616, 8.960357], [7.103213, -0.736181, 8.973163], [6.62738, 2.705318, 8.961329], [2.908166, 3.920124, 7.206173], [4.8901, 2.453001, 7.269622], [6.88408, 0.978356, 7.212724], [1.444147, 1.974789, 7.205574], [8.344372, 2.922967, 7.215067], [7.065603, -0.785821, 5.51881], [6.573759, 2.724637, 5.540632], [8.599161, 1.231472, 5.319485], [3.216903, 2.157137, 5.528306], [2.71411, 5.700009, 5.546539], [2.557823, 0.060203, 14.483004], [7.363225, 4.991812, 14.516358], [4.967406, -0.00492, 14.506853], [7.412274, -2.441499, 14.305341], [4.94908, 5.023012, 14.483735], [3.736282, 1.288014, 16.178274], [6.192985, -1.200063, 16.188442], [3.716108, 6.206109, 16.172925], [6.164477, 3.72928, 16.167607], [3.716868, -1.17517, 16.23713], [4.952253, 2.509319, 0.020075], [4.938165, 4.957439, 0.019086], [2.480659, 0.056443, 0.022473], [7.414734, 4.950178, 0.01959], [4.963199, 0.057472, 0.020038], [6.16223, 3.721133, 1.776714], [3.716259, -1.181553, 1.712667], [3.735528, 1.284481, 1.771912], [6.191095, -1.202971, 1.767356], [3.70961, 6.209177, 1.77921], [7.350774, 4.968768, 3.437456], [4.9558, -0.020226, 3.445552], [4.936808, 2.487705, 3.664132], [4.946757, 5.016077, 3.452132], [2.55044, 0.057735, 3.464383], [5.131655, 0.791611, 12.391111], [4.60892, 4.126552, 12.413795], [1.678861, 0.237284, 12.394552], [3.70043, -1.24376, 12.613763], [8.111449, 4.547891, 12.427033], [4.428757, 5.896299, 10.716192], [6.365382, 4.421896, 10.725452], [3.422095, 0.464627, 10.711803], [5.348705, -1.016435, 10.711106], [4.878418, 2.45041, 10.650718], [3.654751, -1.245051, 8.959557], [8.075485, 4.659141, 8.965318], [5.145676, 0.709777, 8.961555], [4.644162, 4.186531, 8.960525], [1.707334, 0.242751, 8.964804], [5.369745, -1.000173, 7.209955], [7.348405, -2.46443, 7.272951], [4.42357, 5.899898, 7.209743], [6.365025, 4.434685, 7.204602], [3.425031, 0.462782, 7.214259], [4.606739, 4.132885, 5.518814], [1.652032, 0.266023, 5.53878], [3.681121, -1.227565, 5.320723], [8.136493, 4.617428, 5.529008], [5.175634, 0.778685, 5.546175]]}}, {"cell": "Σ5(100) twist boundary with one Zn", "site": "in place of one Ni, 0.0 Å from site 3, with like sites only 2.43 Å apart, 12 neighbours at 2.43–2.58 Å and the next at 3.41", "energy_from_the_grain_eV": -0.027, "dft_version": "0.2.0", "k_mesh": [4, 4, 2], "energy_eV": -581999.9007210034, "stress_GPa": [[1.4441, -0.0058, 0.0791], [-0.0058, 1.5083, 0.0872], [0.0791, 0.0872, -0.0849]], "total_site_moment_bohr_magnetons": 79.94, "start_made_by": "relaxation in the learned potential PET-OMat", "start_angstrom": {"symbols": ["Ni", "Ni", "Ni", "Ni", "Ni", "Ni", "Ni", "Ni", "Ni", "Ni", "Ni", "Ni", "Ni", "Ni", "Ni", "Ni", "Ni", "Ni", "Ni", "Ni", "Ni", "Ni", "Ni", "Ni", "Ni", "Ni", "Ni", "Ni", "Ni", "Ni", "Ni", "Ni", "Ni", "Ni", "Ni", "Ni", "Ni", "Ni", "Ni", "Ni", "Ni", "Ni", "Ni", "Ni", "Ni", "Ni", "Ni", "Ni", "Ni", "Ni", "Ni", "Ni", "Ni", "Ni", "Ni", "Ni", "Ni", "Ni", "Ni", "Ni", "Ni", "Ni", "Ni", "Ni", "Ni", "Ni", "Ni", "Ni", "Ni", "Ni", "Ni", "Ni", "Ni", "Ni", "Ni", "Ni", "Ni", "Ni", "Ni", "Ni", "Ni", "Ni", "Zn", "Ni", "Ni", "Ni", "Ni", "Ni", "Ni", "Ni", "Ni", "Ni", "Ni", "Ni", "Ni", "Ni", "Ni", "Ni", "Ni", "Ni"], "cell": [[7.378801, -2.4596, 0.0], [2.4596, 7.378801, 0.0], [0.0, 0.0, 17.910358]], "positions": [[7.425324, 2.457861, 14.501144], [2.385132, 2.452055, 14.498972], [2.453171, 4.863135, 14.49398], [4.912495, 2.47466, 14.28515], [7.362657, 0.060184, 14.498496], [8.616341, 3.702307, 16.172864], [3.690724, 3.676811, 16.173478], [6.129164, 1.249221, 16.176211], [1.204072, 1.221101, 16.177017], [8.600255, 1.231493, 16.235989], [7.370894, -2.456372, 0.017565], [7.358284, -0.005412, 0.018297], [7.363502, 2.476638, 0.018161], [2.462445, 2.450956, 0.017549], [2.464555, 4.931726, 0.017603], [1.207978, 1.223923, 1.769658], [8.604157, 1.233668, 1.708877], [8.619369, 3.706324, 1.772814], [3.693743, 3.677846, 1.773135], [6.130313, 1.251052, 1.769842], [2.39446, 2.458576, 3.452135], [2.457466, 4.868504, 3.447361], [7.377826, -2.44693, 3.663245], [7.369868, 0.066275, 3.443007], [7.430356, 2.465051, 3.440864], [2.750855, 5.718099, 12.411707], [7.110045, -0.753179, 12.401453], [6.615695, 2.799091, 12.410671], [8.603381, 1.252875, 12.625312], [3.253182, 2.23515, 12.42245], [6.90704, 1.02993, 10.724211], [1.46798, 2.023879, 10.727595], [8.382632, 2.964433, 10.725357], [2.938346, 3.946268, 10.725595], [7.407605, -2.438485, 10.662841], [8.617, 1.260439, 8.965171], [3.192684, 2.249327, 8.955822], [2.720734, 5.667019, 8.962889], [7.142231, -0.693526, 8.964044], [6.670609, 2.745789, 8.964455], [2.941627, 3.964073, 7.203921], [4.932133, 2.488671, 7.269739], [6.923409, 1.021145, 7.202473], [1.480884, 2.016067, 7.209008], [8.3799, 2.96206, 7.205457], [7.106299, -0.7561, 5.533066], [6.60622, 2.77736, 5.526537], [8.612242, 1.253144, 5.314321], [3.252571, 2.206596, 5.536119], [2.754265, 5.726576, 5.526372], [2.511287, 0.002308, 14.504205], [7.314663, 4.909001, 14.491423], [4.91054, -0.053492, 14.499412], [7.368735, -2.454226, 14.287869], [4.906081, 4.981216, 14.500131], [3.698043, 1.245048, 16.173206], [6.150555, -1.243746, 16.173529], [3.669603, 6.167198, 16.174833], [6.124801, 3.681107, 16.175547], [3.683617, -1.230868, 16.235871], [4.911226, 2.463464, 0.017984], [4.899093, 4.91363, 0.018027], [2.444922, 0.016302, 0.016752], [7.381696, 4.910144, 0.018507], [4.924024, 0.012453, 0.017171], [6.12637, 3.683787, 1.77061], [3.684815, -1.225359, 1.709683], [3.699522, 1.24621, 1.772904], [6.153174, -1.241137, 1.772967], [3.672324, 6.170616, 1.769542], [7.314507, 4.9179, 3.450973], [4.917723, -0.051089, 3.45013], [4.915924, 2.471362, 3.662795], [4.910572, 4.986117, 3.444785], [2.51193, 0.006567, 3.44328], [5.251688, 0.828485, 12.438583], [4.652042, 4.170564, 12.399837], [1.663818, 0.314808, 12.432924], [3.704758, -1.227583, 12.645188], [8.184896, 4.672602, 12.403042], [4.441079, 5.922514, 10.724715], [6.408595, 4.493152, 10.722706], [3.469048, 0.492622, 10.742643], [5.43109, -0.967285, 10.723646], [4.945869, 2.507151, 10.664469], [3.706201, -1.211551, 8.952259], [8.120816, 4.698291, 8.965541], [5.196173, 0.759014, 8.952822], [4.679836, 4.225716, 8.964329], [1.737457, 0.276961, 8.948468], [5.403874, -0.960536, 7.208027], [7.383967, -2.432998, 7.264535], [4.457202, 5.937834, 7.206348], [6.401372, 4.469247, 7.206506], [3.461948, 0.502956, 7.212451], [4.646114, 4.162713, 5.53441], [1.688143, 0.314494, 5.53114], [3.695401, -1.206236, 5.3179], [8.173129, 4.667385, 5.533135], [5.214304, 0.809629, 5.529967]]}, "relaxed_by_dft_angstrom": {"symbols": ["Ni", "Ni", "Ni", "Ni", "Ni", "Ni", "Ni", "Ni", "Ni", "Ni", "Ni", "Ni", "Ni", "Ni", "Ni", "Ni", "Ni", "Ni", "Ni", "Ni", "Ni", "Ni", "Ni", "Ni", "Ni", "Ni", "Ni", "Ni", "Ni", "Ni", "Ni", "Ni", "Ni", "Ni", "Ni", "Ni", "Ni", "Ni", "Ni", "Ni", "Ni", "Ni", "Ni", "Ni", "Ni", "Ni", "Ni", "Ni", "Ni", "Ni", "Ni", "Ni", "Ni", "Ni", "Ni", "Ni", "Ni", "Ni", "Ni", "Ni", "Ni", "Ni", "Ni", "Ni", "Ni", "Ni", "Ni", "Ni", "Ni", "Ni", "Ni", "Ni", "Ni", "Ni", "Ni", "Ni", "Ni", "Ni", "Ni", "Ni", "Ni", "Ni", "Zn", "Ni", "Ni", "Ni", "Ni", "Ni", "Ni", "Ni", "Ni", "Ni", "Ni", "Ni", "Ni", "Ni", "Ni", "Ni", "Ni", "Ni"], "cell": [[7.378801, -2.4596, 0.0], [2.4596, 7.378801, 0.0], [0.0, 0.0, 17.910358]], "positions": [[7.425324, 2.457861, 14.501144], [2.385132, 2.452055, 14.498972], [2.453171, 4.863135, 14.49398], [4.912495, 2.47466, 14.28515], [7.362657, 0.060184, 14.498496], [8.616341, 3.702307, 16.172864], [3.690724, 3.676811, 16.173478], [6.129164, 1.249221, 16.176211], [1.204072, 1.221101, 16.177017], [8.600255, 1.231493, 16.235989], [7.370894, -2.456372, 0.017565], [7.358284, -0.005412, 0.018297], [7.363502, 2.476638, 0.018161], [2.462445, 2.450956, 0.017549], [2.464555, 4.931726, 0.017603], [1.207978, 1.223923, 1.769658], [8.604157, 1.233668, 1.708877], [8.619369, 3.706324, 1.772814], [3.693743, 3.677846, 1.773135], [6.130313, 1.251052, 1.769842], [2.39446, 2.458576, 3.452135], [2.457466, 4.868504, 3.447361], [7.377826, -2.44693, 3.663245], [7.369868, 0.066275, 3.443007], [7.430356, 2.465051, 3.440864], [2.750855, 5.718099, 12.411707], [7.110045, -0.753179, 12.401453], [6.615695, 2.799091, 12.410671], [8.603381, 1.252875, 12.625312], [3.253182, 2.23515, 12.42245], [6.90704, 1.02993, 10.724211], [1.46798, 2.023879, 10.727595], [8.382632, 2.964433, 10.725357], [2.938346, 3.946268, 10.725595], [7.407605, -2.438485, 10.662841], [8.617, 1.260439, 8.965171], [3.192684, 2.249327, 8.955822], [2.720734, 5.667019, 8.962889], [7.142231, -0.693526, 8.964044], [6.670609, 2.745789, 8.964455], [2.941627, 3.964073, 7.203921], [4.932133, 2.488671, 7.269739], [6.923409, 1.021145, 7.202473], [1.480884, 2.016067, 7.209008], [8.3799, 2.96206, 7.205457], [7.106299, -0.7561, 5.533066], [6.60622, 2.77736, 5.526537], [8.612242, 1.253144, 5.314321], [3.252571, 2.206596, 5.536119], [2.754265, 5.726576, 5.526372], [2.511287, 0.002308, 14.504205], [7.314663, 4.909001, 14.491423], [4.91054, -0.053492, 14.499412], [7.368735, -2.454226, 14.287869], [4.906081, 4.981216, 14.500131], [3.698043, 1.245048, 16.173206], [6.150555, -1.243746, 16.173529], [3.669603, 6.167198, 16.174833], [6.124801, 3.681107, 16.175547], [3.683617, -1.230868, 16.235871], [4.911226, 2.463464, 0.017984], [4.899093, 4.91363, 0.018027], [2.444922, 0.016302, 0.016752], [7.381696, 4.910144, 0.018507], [4.924024, 0.012453, 0.017171], [6.12637, 3.683787, 1.77061], [3.684815, -1.225359, 1.709683], [3.699522, 1.24621, 1.772904], [6.153174, -1.241137, 1.772967], [3.672324, 6.170616, 1.769542], [7.314507, 4.9179, 3.450973], [4.917723, -0.051089, 3.45013], [4.915924, 2.471362, 3.662795], [4.910572, 4.986117, 3.444785], [2.51193, 0.006567, 3.44328], [5.251688, 0.828485, 12.438583], [4.652042, 4.170564, 12.399837], [1.663818, 0.314808, 12.432924], [3.704758, -1.227583, 12.645188], [8.184896, 4.672602, 12.403042], [4.441079, 5.922514, 10.724715], [6.408595, 4.493152, 10.722706], [3.469048, 0.492622, 10.742643], [5.43109, -0.967285, 10.723646], [4.945869, 2.507151, 10.664469], [3.706201, -1.211551, 8.952259], [8.120816, 4.698291, 8.965541], [5.196173, 0.759014, 8.952822], [4.679836, 4.225716, 8.964329], [1.737457, 0.276961, 8.948468], [5.403874, -0.960536, 7.208027], [7.383967, -2.432998, 7.264535], [4.457202, 5.937834, 7.206348], [6.401372, 4.469247, 7.206506], [3.461948, 0.502956, 7.212451], [4.646114, 4.162713, 5.53441], [1.688143, 0.314494, 5.53114], [3.695401, -1.206236, 5.3179], [8.173129, 4.667385, 5.533135], [5.214304, 0.809629, 5.529967]]}}], "run_times": ["r²SCAN equation of state in the DFT code (1 atoms): 30 s on 16 vCPUs (AMD EPYC).", "vibrations with the learned potential PET-OMat (108 atoms): 71 s on 16 vCPUs (AMD EPYC).", "search for sites, and vibrations, with the learned potential PET-OMat, 4 runs (88 to 108 atoms): 112 to 387 s each on 16 vCPUs (AMD EPYC).", "r²SCAN relaxation, 4 runs (100 to 108 atoms): 260 to 601 s each on 16 vCPUs (AMD EPYC, Intel Xeon).", "search for the boundary's structure with the learned potential PET-OMat, 3 runs (88 to 100 atoms): 43 to 80 s each on 16 vCPUs (AMD EPYC, Intel Xeon).", "r²SCAN relaxation, 10 runs (88 to 100 atoms): 182 to 1,333 s each on 60 vCPUs (AMD EPYC, Intel Xeon)."]}